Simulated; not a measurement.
{"material": "Bi in Rh at 450 K", "family": "solutes at the grain boundaries of liners, plugs and other chip metals", "design": {"metal": "Rh", "solute": "Bi", "kelvin": 450}, "subject": "A solute's segregation to high-angle grain boundaries of a metal", "method": "The DFT code: r²SCAN with PAW at 420 eV and Gaussian smearing of 0.2 eV, extrapolated to none, with spin where the host is Co, and a starting spin on solutes that may keep one. One solute lies in a crystal of 96 to 128 atoms, or at one of three high-angle boundaries in a periodic bicrystal of 80 to 112. The learned potential PET-OMat (or PET-MAD, for Ti, and for O and F in Co, Mo and W) picks up to four sites at each, and DFT relaxes them. The boundaries' widths, the harmonic vibrations and the thermal expansion come from such a potential. White and Coghlan's isotherm combines the sites. Each energy is corrected, from DFT's stress, for the strain that the cell would release if the grain could swell or the boundary widen. The boundary's stiffness is the potential's.", "check_against_measurements": {"summary": "No usable free energy of one solute was found measured in any of these metals, so the checks are on others. On fourteen pairs in Cu, Ni, Al, Pt and Nb, the change between two solutes was 0.28 eV off, against 0.46 for predicting no change, and on ten in Fe it was 0.55 against 0.35, mostly since P and S were 1.1 and 0.7 eV too strong, with nearly every large change in the right direction. The measured values were about 0.6 of ours, so the error grows with the strength. Four pairs in hcp metals were checked, which is too few for a verdict. Ca and Y in Mg (−0.37 and −0.25 eV) were near the −0.32 and −0.27 that we derived from single boundaries' profiles (Mouhib 2024, whose own value from the peak is about −0.16, and Robson 2016). Co and Cr in Zr were too strong by 1.2 and 0.5 eV, against tracer diffusion's −0.07 and 0 (Corvalán Moya 2007), and the cause is unchecked. In an as-grown Ru film, which needn't be at equilibrium, one impurity that segregates in our calculation wasn't enriched at the boundaries (Wang and co-workers). Nothing checks the deepest site or the added volume, and the clean boundaries' energies, which the reports print, failed a check against hot metals, by threefold in W and Mo.", "properties": {"free energy of segregation to the boundaries": {"bar": "unchecked", "least_change_taken_as_resolved": "0.7 eV"}}, "failed": {"a clean boundary's energy": "an error in a change of 0.60 in the logarithm, against a bar of 0.30 and 0.50 for predicting no change"}}, "limits": "Three ordered boundaries stand for a polycrystal's. The sites fill independently, so solutes neither attract nor repel one another, beyond their own images 5 to 10 Å away. Whether the solute would dissolve or precipitate isn't tested. A site is set aside if the boundary rebuilds around it and stays so without the solute. In the small cell one grain can slide about 1 Å towards a solute. Such sites are kept, and their number is rough. A solute with no preference comes out near −0.05 eV, since the sites that are counted can make several monolayers. The boundaries in Ti, hcp Co and Au include twins or other boundaries of low energy, since some that are more general rebuild in the potential. r²SCAN in the DFT code gives hcp Co a fault of −75 mJ/m², against a measured 27 (Korner 1983), and magnetises Pd, which is held nonmagnetic here. The causes are unchecked. A solute with spin starts from one state in each cell, and no lower one is sought. In test cells of non-magnetic metals, of which only Cu's had a grain boundary, other starts lowered none by more than 0.13 eV, except Co in Au (0.7 eV). At the twist boundaries of Ti and hcp Co, the k-mesh lacks some of the cell's symmetry along its long axis, which the DFT code may warn of. The effect wasn't measured.", "values": [{"property": "volume that one dissolved atom adds", "value": 8.925, "unit": "Å³"}, {"property": "free energy of segregation to the boundaries", "value": -0.908, "unit": "eV"}, {"property": "segregation energy at the deepest site that was calculated", "value": -1.221, "unit": "eV"}], "free_energy_of_segregation_eV_by_kelvin": {"400": -0.906, "500": -0.909, "600": -0.914, "700": -0.918, "800": -0.923, "900": -0.927}, "report": "Rh is fcc here, with a = 3.800 Å and a bulk modulus of 282 GPa.\nIn the grain, Bi (in place of one Rh, 12 neighbours at 2.76 Å and the next at 3.80) changes the volume by +8.93 Å³, or +65% of one Rh atom's. The learned potential PET-OMat relaxed that cell, and r²SCAN's forces on it were too small to ask for a further step.\nThe energy to move one Bi from the grain to each site, without vibrations, so that a negative one attracts it. The learned potential PET-OMat picked and first relaxed these sites, and r²SCAN in the DFT code relaxed them further wherever its forces asked for that. A site's number names a place in that clean boundary, and is the same for every solute in this metal. Its count can take in other sites that are nearly alike.\n  Σ5(210) tilt, clean 1.48 J/m² at 0 K:\n    -1.22 eV, counted as 6.2 sites/nm² (in place of one Rh, 0.0 Å from site 2, 12 neighbours at 2.84–2.93 Å and the next at 3.80)\n    -0.91 eV, counted as 6.2 sites/nm² (in place of one Rh, 0.3 Å from site 3, 11 neighbours at 2.70–3.05 Å and the next at 3.38)\n    -0.86 eV, counted as 6.2 sites/nm² (in place of one Rh, 0.3 Å from site 3, 11 neighbours at 2.71–3.08 Å and the next at 3.36)\n  Σ9(221) tilt, clean 1.19 J/m² at 0 K:\n    -0.59 eV, counted as 9.2 sites/nm² (in place of one Rh, 0.2 Å from site 2, with like sites only 2.69 Å apart, 11 neighbours at 2.57–3.08 Å and the next at 3.59)\n    -0.47 eV, counted as 9.2 sites/nm² (in place of one Rh, 0.1 Å from site 3, with like sites only 2.69 Å apart, 12 neighbours at 2.70–3.21 Å and the next at 3.56)\n    -0.35 eV, counted as 9.2 sites/nm² (in place of one Rh, 0.2 Å from site 4, with like sites only 2.69 Å apart, 11 neighbours at 2.68–2.88 Å and the next at 3.63)\n  Σ5(100) twist, clean 1.22 J/m² at 0 K:\n    -0.94 eV, counted as 5.5 sites/nm² (in place of one Rh, 0.0 Å from site 2, 12 neighbours at 2.82–2.87 Å and the next at 3.77)\n    -0.81 eV, counted as 22.2 sites/nm² (in place of one Rh, 0.1 Å from site 1, with like sites only 2.46 Å apart, 10 neighbours at 2.55–2.86 Å and the next at 3.36)\nTo the three boundaries together, at 450 K and a quarter of a monolayer, the free energy of segregation is -0.91 eV. It would be -0.90 without the vibrations and thermal expansion, which are the learned potential's, on the structures that it relaxed.", "cells": [{"cell": "clean grain", "k_mesh": [6, 6, 6], "energy_eV": -692849.3279165209, "stress_GPa": [[-0.2297, 0.0, -0.0], [0.0, -0.2297, 0.0], [-0.0, 0.0, -0.2297]], "total_site_moment_bohr_magnetons": 0.0, "start_made_by": "the ideal lattice", "start_angstrom": {"symbols": ["Rh", "Rh", "Rh", "Rh", "Rh", "Rh", "Rh", "Rh", "Rh", "Rh", "Rh", "Rh", "Rh", "Rh", "Rh", "Rh", "Rh", "Rh", "Rh", "Rh", "Rh", "Rh", "Rh", "Rh", "Rh", "Rh", "Rh", "Rh", "Rh", "Rh", "Rh", "Rh", "Rh", "Rh", "Rh", "Rh", "Rh", "Rh", "Rh", "Rh", "Rh", "Rh", "Rh", "Rh", "Rh", "Rh", "Rh", "Rh", "Rh", "Rh", "Rh", "Rh", "Rh", "Rh", "Rh", "Rh", "Rh", "Rh", "Rh", "Rh", "Rh", "Rh", "Rh", "Rh", "Rh", "Rh", "Rh", "Rh", "Rh", "Rh", "Rh", "Rh", "Rh", "Rh", "Rh", "Rh", "Rh", "Rh", "Rh", "Rh", "Rh", "Rh", "Rh", "Rh", "Rh", "Rh", "Rh", "Rh", "Rh", "Rh", "Rh", "Rh", "Rh", "Rh", "Rh", "Rh", "Rh", "Rh", "Rh", "Rh", "Rh", "Rh", "Rh", "Rh", "Rh", "Rh", "Rh", "Rh"], "cell": [[11.3991, 0.0, 0.0], [0.0, 11.3991, 0.0], [0.0, 0.0, 11.3991]], "positions": [[0.0, 0.0, 0.0], [0.0, 1.89985, 1.89985], [1.89985, 0.0, 1.89985], [1.89985, 1.89985, 0.0], [0.0, 0.0, 3.7997], [0.0, 1.89985, 5.69955], [1.89985, 0.0, 5.69955], [1.89985, 1.89985, 3.7997], [0.0, 0.0, 7.5994], [0.0, 1.89985, 9.49925], [1.89985, 0.0, 9.49925], [1.89985, 1.89985, 7.5994], [0.0, 3.7997, 0.0], [0.0, 5.69955, 1.89985], [1.89985, 3.7997, 1.89985], [1.89985, 5.69955, 0.0], [0.0, 3.7997, 3.7997], [0.0, 5.69955, 5.69955], [1.89985, 3.7997, 5.69955], [1.89985, 5.69955, 3.7997], [0.0, 3.7997, 7.5994], [0.0, 5.69955, 9.49925], [1.89985, 3.7997, 9.49925], [1.89985, 5.69955, 7.5994], [0.0, 7.5994, 0.0], [0.0, 9.49925, 1.89985], [1.89985, 7.5994, 1.89985], [1.89985, 9.49925, 0.0], [0.0, 7.5994, 3.7997], [0.0, 9.49925, 5.69955], [1.89985, 7.5994, 5.69955], [1.89985, 9.49925, 3.7997], [0.0, 7.5994, 7.5994], [0.0, 9.49925, 9.49925], [1.89985, 7.5994, 9.49925], [1.89985, 9.49925, 7.5994], [3.7997, 0.0, 0.0], [3.7997, 1.89985, 1.89985], [5.69955, 0.0, 1.89985], [5.69955, 1.89985, 0.0], [3.7997, 0.0, 3.7997], [3.7997, 1.89985, 5.69955], [5.69955, 0.0, 5.69955], [5.69955, 1.89985, 3.7997], [3.7997, 0.0, 7.5994], [3.7997, 1.89985, 9.49925], [5.69955, 0.0, 9.49925], [5.69955, 1.89985, 7.5994], [3.7997, 3.7997, 0.0], [3.7997, 5.69955, 1.89985], [5.69955, 3.7997, 1.89985], [5.69955, 5.69955, 0.0], [3.7997, 3.7997, 3.7997], [3.7997, 5.69955, 5.69955], [5.69955, 3.7997, 5.69955], [5.69955, 5.69955, 3.7997], [3.7997, 3.7997, 7.5994], [3.7997, 5.69955, 9.49925], [5.69955, 3.7997, 9.49925], [5.69955, 5.69955, 7.5994], [3.7997, 7.5994, 0.0], [3.7997, 9.49925, 1.89985], [5.69955, 7.5994, 1.89985], [5.69955, 9.49925, 0.0], [3.7997, 7.5994, 3.7997], [3.7997, 9.49925, 5.69955], [5.69955, 7.5994, 5.69955], [5.69955, 9.49925, 3.7997], [3.7997, 7.5994, 7.5994], [3.7997, 9.49925, 9.49925], [5.69955, 7.5994, 9.49925], [5.69955, 9.49925, 7.5994], [7.5994, 0.0, 0.0], [7.5994, 1.89985, 1.89985], [9.49925, 0.0, 1.89985], [9.49925, 1.89985, 0.0], [7.5994, 0.0, 3.7997], [7.5994, 1.89985, 5.69955], [9.49925, 0.0, 5.69955], [9.49925, 1.89985, 3.7997], [7.5994, 0.0, 7.5994], [7.5994, 1.89985, 9.49925], [9.49925, 0.0, 9.49925], [9.49925, 1.89985, 7.5994], [7.5994, 3.7997, 0.0], [7.5994, 5.69955, 1.89985], [9.49925, 3.7997, 1.89985], [9.49925, 5.69955, 0.0], [7.5994, 3.7997, 3.7997], [7.5994, 5.69955, 5.69955], [9.49925, 3.7997, 5.69955], [9.49925, 5.69955, 3.7997], [7.5994, 3.7997, 7.5994], [7.5994, 5.69955, 9.49925], [9.49925, 3.7997, 9.49925], [9.49925, 5.69955, 7.5994], [7.5994, 7.5994, 0.0], [7.5994, 9.49925, 1.89985], [9.49925, 7.5994, 1.89985], [9.49925, 9.49925, 0.0], [7.5994, 7.5994, 3.7997], [7.5994, 9.49925, 5.69955], [9.49925, 7.5994, 5.69955], [9.49925, 9.49925, 3.7997], [7.5994, 7.5994, 7.5994], [7.5994, 9.49925, 9.49925], [9.49925, 7.5994, 9.49925], [9.49925, 9.49925, 7.5994]]}, "relaxed_by_dft_angstrom": {"symbols": ["Rh", "Rh", "Rh", "Rh", "Rh", "Rh", "Rh", "Rh", "Rh", "Rh", "Rh", "Rh", "Rh", "Rh", "Rh", "Rh", "Rh", "Rh", "Rh", "Rh", "Rh", "Rh", "Rh", "Rh", "Rh", "Rh", "Rh", "Rh", "Rh", "Rh", "Rh", "Rh", "Rh", "Rh", "Rh", "Rh", "Rh", "Rh", "Rh", "Rh", "Rh", "Rh", "Rh", "Rh", "Rh", "Rh", "Rh", "Rh", "Rh", "Rh", "Rh", "Rh", "Rh", "Rh", "Rh", "Rh", "Rh", "Rh", "Rh", "Rh", "Rh", "Rh", "Rh", "Rh", "Rh", "Rh", "Rh", "Rh", "Rh", "Rh", "Rh", "Rh", "Rh", "Rh", "Rh", "Rh", "Rh", "Rh", "Rh", "Rh", "Rh", "Rh", "Rh", "Rh", "Rh", "Rh", "Rh", "Rh", "Rh", "Rh", "Rh", "Rh", "Rh", "Rh", "Rh", "Rh", "Rh", "Rh", "Rh", "Rh", "Rh", "Rh", "Rh", "Rh", "Rh", "Rh", "Rh", "Rh"], "cell": [[11.3991, 0.0, 0.0], [0.0, 11.3991, 0.0], [0.0, 0.0, 11.3991]], "positions": [[-0.0, -0.0, -0.0], [-0.0, 1.89985, 1.89985], [1.89985, -0.0, 1.89985], [1.89985, 1.89985, -0.0], [-0.0, -0.0, 3.7997], [-0.0, 1.89985, 5.69955], [1.89985, -0.0, 5.69955], [1.89985, 1.89985, 3.7997], [-0.0, -0.0, 7.5994], [-0.0, 1.89985, 9.49925], [1.89985, -0.0, 9.49925], [1.89985, 1.89985, 7.5994], [-0.0, 3.7997, -0.0], [-0.0, 5.69955, 1.89985], [1.89985, 3.7997, 1.89985], [1.89985, 5.69955, -0.0], [-0.0, 3.7997, 3.7997], [-0.0, 5.69955, 5.69955], [1.89985, 3.7997, 5.69955], [1.89985, 5.69955, 3.7997], [-0.0, 3.7997, 7.5994], [-0.0, 5.69955, 9.49925], [1.89985, 3.7997, 9.49925], [1.89985, 5.69955, 7.5994], [-0.0, 7.5994, -0.0], [-0.0, 9.49925, 1.89985], [1.89985, 7.5994, 1.89985], [1.89985, 9.49925, -0.0], [-0.0, 7.5994, 3.7997], [-0.0, 9.49925, 5.69955], [1.89985, 7.5994, 5.69955], [1.89985, 9.49925, 3.7997], [-0.0, 7.5994, 7.5994], [-0.0, 9.49925, 9.49925], [1.89985, 7.5994, 9.49925], [1.89985, 9.49925, 7.5994], [3.7997, -0.0, -0.0], [3.7997, 1.89985, 1.89985], [5.69955, -0.0, 1.89985], [5.69955, 1.89985, -0.0], [3.7997, -0.0, 3.7997], [3.7997, 1.89985, 5.69955], [5.69955, -0.0, 5.69955], [5.69955, 1.89985, 3.7997], [3.7997, -0.0, 7.5994], [3.7997, 1.89985, 9.49925], [5.69955, -0.0, 9.49925], [5.69955, 1.89985, 7.5994], [3.7997, 3.7997, -0.0], [3.7997, 5.69955, 1.89985], [5.69955, 3.7997, 1.89985], [5.69955, 5.69955, -0.0], [3.7997, 3.7997, 3.7997], [3.7997, 5.69955, 5.69955], [5.69955, 3.7997, 5.69955], [5.69955, 5.69955, 3.7997], [3.7997, 3.7997, 7.5994], [3.7997, 5.69955, 9.49925], [5.69955, 3.7997, 9.49925], [5.69955, 5.69955, 7.5994], [3.7997, 7.5994, -0.0], [3.7997, 9.49925, 1.89985], [5.69955, 7.5994, 1.89985], [5.69955, 9.49925, -0.0], [3.7997, 7.5994, 3.7997], [3.7997, 9.49925, 5.69955], [5.69955, 7.5994, 5.69955], [5.69955, 9.49925, 3.7997], [3.7997, 7.5994, 7.5994], [3.7997, 9.49925, 9.49925], [5.69955, 7.5994, 9.49925], [5.69955, 9.49925, 7.5994], [7.5994, -0.0, -0.0], [7.5994, 1.89985, 1.89985], [9.49925, -0.0, 1.89985], [9.49925, 1.89985, -0.0], [7.5994, -0.0, 3.7997], [7.5994, 1.89985, 5.69955], [9.49925, -0.0, 5.69955], [9.49925, 1.89985, 3.7997], [7.5994, -0.0, 7.5994], [7.5994, 1.89985, 9.49925], [9.49925, -0.0, 9.49925], [9.49925, 1.89985, 7.5994], [7.5994, 3.7997, -0.0], [7.5994, 5.69955, 1.89985], [9.49925, 3.7997, 1.89985], [9.49925, 5.69955, -0.0], [7.5994, 3.7997, 3.7997], [7.5994, 5.69955, 5.69955], [9.49925, 3.7997, 5.69955], [9.49925, 5.69955, 3.7997], [7.5994, 3.7997, 7.5994], [7.5994, 5.69955, 9.49925], [9.49925, 3.7997, 9.49925], [9.49925, 5.69955, 7.5994], [7.5994, 7.5994, -0.0], [7.5994, 9.49925, 1.89985], [9.49925, 7.5994, 1.89985], [9.49925, 9.49925, -0.0], [7.5994, 7.5994, 3.7997], [7.5994, 9.49925, 5.69955], [9.49925, 7.5994, 5.69955], [9.49925, 9.49925, 3.7997], [7.5994, 7.5994, 7.5994], [7.5994, 9.49925, 9.49925], [9.49925, 7.5994, 9.49925], [9.49925, 9.49925, 7.5994]]}}, {"cell": "grain with one Bi", "site": "in place of one Rh, 12 neighbours at 2.76 Å and the next at 3.80", "energy_from_the_grain_eV": 0.0, "k_mesh": [6, 6, 6], "energy_eV": -698844.2209401897, "stress_GPa": [[-1.9296, 0.0, -0.0], [0.0, -1.9296, -0.0], [-0.0, -0.0, -1.9296]], "total_site_moment_bohr_magnetons": 0.0, "start_made_by": "relaxation in the learned potential PET-OMat", "start_angstrom": {"symbols": ["Bi", "Rh", "Rh", "Rh", "Rh", "Rh", "Rh", "Rh", "Rh", "Rh", "Rh", "Rh", "Rh", "Rh", "Rh", "Rh", "Rh", "Rh", "Rh", "Rh", "Rh", "Rh", "Rh", "Rh", "Rh", "Rh", "Rh", "Rh", "Rh", "Rh", "Rh", "Rh", "Rh", "Rh", "Rh", "Rh", "Rh", "Rh", "Rh", "Rh", "Rh", "Rh", "Rh", "Rh", "Rh", "Rh", "Rh", "Rh", "Rh", "Rh", "Rh", "Rh", "Rh", "Rh", "Rh", "Rh", "Rh", "Rh", "Rh", "Rh", "Rh", "Rh", "Rh", "Rh", "Rh", "Rh", "Rh", "Rh", "Rh", "Rh", "Rh", "Rh", "Rh", "Rh", "Rh", "Rh", "Rh", "Rh", "Rh", "Rh", "Rh", "Rh", "Rh", "Rh", "Rh", "Rh", "Rh", "Rh", "Rh", "Rh", "Rh", "Rh", "Rh", "Rh", "Rh", "Rh", "Rh", "Rh", "Rh", "Rh", "Rh", "Rh", "Rh", "Rh", "Rh", "Rh", "Rh", "Rh"], "cell": [[11.3991, 0.0, 0.0], [0.0, 11.3991, 0.0], [0.0, 0.0, 11.3991]], "positions": [[0.001141, 0.002503, 0.005775], [0.001141, 1.954716, 1.957987], [1.953354, 0.002503, 1.957987], [1.953354, 1.954716, 0.005775], [0.001141, 0.002503, 3.805871], [0.001141, 1.904705, 5.705325], [1.903343, 0.002503, 5.705325], [1.90693, 1.908292, 3.815005], [0.001141, 0.002503, 7.604779], [0.001141, 1.954716, 9.452663], [1.953354, 0.002503, 9.452663], [1.90693, 1.908292, 7.595645], [0.001141, 3.802599, 0.005775], [0.001141, 5.702053, 1.907976], [1.90693, 3.811734, 1.911564], [1.903343, 5.702053, 0.005775], [0.001141, 3.82251, 3.825782], [0.001141, 5.702053, 5.705325], [1.906957, 3.804275, 5.705325], [1.906957, 5.702053, 3.807546], [0.001141, 3.82251, 7.584869], [0.001141, 5.702053, 9.502674], [1.90693, 3.811734, 9.499086], [1.906957, 5.702053, 7.603104], [0.001141, 7.601508, 0.005775], [0.001141, 9.449391, 1.957987], [1.90693, 7.592373, 1.911564], [1.953354, 9.449391, 0.005775], [0.001141, 7.581597, 3.825782], [0.001141, 9.499402, 5.705325], [1.906957, 7.599832, 5.705325], [1.90693, 9.495815, 3.815005], [0.001141, 7.581597, 7.584869], [0.001141, 9.449391, 9.452663], [1.90693, 7.592373, 9.499086], [1.90693, 9.495815, 7.595645], [3.801237, 0.002503, 0.005775], [3.810372, 1.908292, 1.911564], [5.700691, 0.002503, 1.907976], [5.700691, 1.904705, 0.005775], [3.821148, 0.002503, 3.825782], [3.802913, 1.908319, 5.705325], [5.700691, 0.002503, 5.705325], [5.700691, 1.908319, 3.807546], [3.821148, 0.002503, 7.584869], [3.810372, 1.908292, 9.499086], [5.700691, 0.002503, 9.502674], [5.700691, 1.908319, 7.603104], [3.821148, 3.82251, 0.005775], [3.802913, 5.702053, 1.91159], [5.700691, 3.804275, 1.91159], [5.700691, 5.702053, 0.005775], [3.802863, 3.804224, 3.807496], [3.803378, 5.702053, 5.705325], [5.700691, 3.804739, 5.705325], [5.700691, 5.702053, 3.808011], [3.802863, 3.804224, 7.603154], [3.802913, 5.702053, 9.49906], [5.700691, 3.804275, 9.49906], [5.700691, 5.702053, 7.602639], [3.821148, 7.581597, 0.005775], [3.810372, 9.495815, 1.911564], [5.700691, 7.599832, 1.91159], [5.700691, 9.499402, 0.005775], [3.802863, 7.599882, 3.807496], [3.802913, 9.495788, 5.705325], [5.700691, 7.599367, 5.705325], [5.700691, 9.495788, 3.807546], [3.802863, 7.599882, 7.603154], [3.810372, 9.495815, 9.499086], [5.700691, 7.599832, 9.49906], [5.700691, 9.495788, 7.603104], [7.600146, 0.002503, 0.005775], [7.591011, 1.908292, 1.911564], [9.448029, 0.002503, 1.957987], [9.448029, 1.954716, 0.005775], [7.580235, 0.002503, 3.825782], [7.59847, 1.908319, 5.705325], [9.49804, 0.002503, 5.705325], [9.494453, 1.908292, 3.815005], [7.580235, 0.002503, 7.584869], [7.591011, 1.908292, 9.499086], [9.448029, 0.002503, 9.452663], [9.494453, 1.908292, 7.595645], [7.580235, 3.82251, 0.005775], [7.59847, 5.702053, 1.91159], [9.494453, 3.811734, 1.911564], [9.49804, 5.702053, 0.005775], [7.59852, 3.804224, 3.807496], [7.598005, 5.702053, 5.705325], [9.494426, 3.804275, 5.705325], [9.494426, 5.702053, 3.807546], [7.59852, 3.804224, 7.603154], [7.59847, 5.702053, 9.49906], [9.494453, 3.811734, 9.499086], [9.494426, 5.702053, 7.603104], [7.580235, 7.581597, 0.005775], [7.591011, 9.495815, 1.911564], [9.494453, 7.592373, 1.911564], [9.448029, 9.449391, 0.005775], [7.59852, 7.599882, 3.807496], [7.59847, 9.495788, 5.705325], [9.494426, 7.599832, 5.705325], [9.494453, 9.495815, 3.815005], [7.59852, 7.599882, 7.603154], [7.591011, 9.495815, 9.499086], [9.494453, 7.592373, 9.499086], [9.494453, 9.495815, 7.595645]]}, "relaxed_by_dft_angstrom": {"symbols": ["Bi", "Rh", "Rh", "Rh", "Rh", "Rh", "Rh", "Rh", "Rh", "Rh", "Rh", "Rh", "Rh", "Rh", "Rh", "Rh", "Rh", "Rh", "Rh", "Rh", "Rh", "Rh", "Rh", "Rh", "Rh", "Rh", "Rh", "Rh", "Rh", "Rh", "Rh", "Rh", "Rh", "Rh", "Rh", "Rh", "Rh", "Rh", "Rh", "Rh", "Rh", "Rh", "Rh", "Rh", "Rh", "Rh", "Rh", "Rh", "Rh", "Rh", "Rh", "Rh", "Rh", "Rh", "Rh", "Rh", "Rh", "Rh", "Rh", "Rh", "Rh", "Rh", "Rh", "Rh", "Rh", "Rh", "Rh", "Rh", "Rh", "Rh", "Rh", "Rh", "Rh", "Rh", "Rh", "Rh", "Rh", "Rh", "Rh", "Rh", "Rh", "Rh", "Rh", "Rh", "Rh", "Rh", "Rh", "Rh", "Rh", "Rh", "Rh", "Rh", "Rh", "Rh", "Rh", "Rh", "Rh", "Rh", "Rh", "Rh", "Rh", "Rh", "Rh", "Rh", "Rh", "Rh", "Rh", "Rh"], "cell": [[11.3991, 0.0, 0.0], [0.0, 11.3991, 0.0], [0.0, 0.0, 11.3991]], "positions": [[0.001141, 0.002503, 0.005775], [0.001141, 1.954716, 1.957987], [1.953354, 0.002503, 1.957987], [1.953354, 1.954716, 0.005775], [0.001141, 0.002503, 3.805871], [0.001141, 1.904705, 5.705325], [1.903343, 0.002503, 5.705325], [1.90693, 1.908292, 3.815005], [0.001141, 0.002503, 7.604779], [0.001141, 1.954716, 9.452663], [1.953354, 0.002503, 9.452663], [1.90693, 1.908292, 7.595645], [0.001141, 3.802599, 0.005775], [0.001141, 5.702053, 1.907976], [1.90693, 3.811734, 1.911564], [1.903343, 5.702053, 0.005775], [0.001141, 3.82251, 3.825782], [0.001141, 5.702053, 5.705325], [1.906957, 3.804275, 5.705325], [1.906957, 5.702053, 3.807546], [0.001141, 3.82251, 7.584869], [0.001141, 5.702053, 9.502674], [1.90693, 3.811734, 9.499086], [1.906957, 5.702053, 7.603104], [0.001141, 7.601508, 0.005775], [0.001141, 9.449391, 1.957987], [1.90693, 7.592373, 1.911564], [1.953354, 9.449391, 0.005775], [0.001141, 7.581597, 3.825782], [0.001141, 9.499402, 5.705325], [1.906957, 7.599832, 5.705325], [1.90693, 9.495815, 3.815005], [0.001141, 7.581597, 7.584869], [0.001141, 9.449391, 9.452663], [1.90693, 7.592373, 9.499086], [1.90693, 9.495815, 7.595645], [3.801237, 0.002503, 0.005775], [3.810372, 1.908292, 1.911564], [5.700691, 0.002503, 1.907976], [5.700691, 1.904705, 0.005775], [3.821148, 0.002503, 3.825782], [3.802913, 1.908319, 5.705325], [5.700691, 0.002503, 5.705325], [5.700691, 1.908319, 3.807546], [3.821148, 0.002503, 7.584869], [3.810372, 1.908292, 9.499086], [5.700691, 0.002503, 9.502674], [5.700691, 1.908319, 7.603104], [3.821148, 3.82251, 0.005775], [3.802913, 5.702053, 1.91159], [5.700691, 3.804275, 1.91159], [5.700691, 5.702053, 0.005775], [3.802863, 3.804224, 3.807496], [3.803377, 5.702053, 5.705325], [5.700691, 3.804739, 5.705325], [5.700691, 5.702053, 3.808011], [3.802863, 3.804224, 7.603154], [3.802913, 5.702053, 9.49906], [5.700691, 3.804275, 9.49906], [5.700691, 5.702053, 7.602639], [3.821148, 7.581597, 0.005775], [3.810372, 9.495815, 1.911564], [5.700691, 7.599832, 1.91159], [5.700691, 9.499402, 0.005775], [3.802863, 7.599882, 3.807496], [3.802913, 9.495788, 5.705325], [5.700691, 7.599367, 5.705325], [5.700691, 9.495788, 3.807546], [3.802863, 7.599882, 7.603154], [3.810372, 9.495815, 9.499086], [5.700691, 7.599832, 9.49906], [5.700691, 9.495788, 7.603104], [7.600146, 0.002503, 0.005775], [7.591011, 1.908292, 1.911564], [9.448029, 0.002503, 1.957987], [9.448029, 1.954716, 0.005775], [7.580235, 0.002503, 3.825782], [7.59847, 1.908319, 5.705325], [9.49804, 0.002503, 5.705325], [9.494453, 1.908292, 3.815005], [7.580235, 0.002503, 7.584869], [7.591011, 1.908292, 9.499086], [9.448029, 0.002503, 9.452663], [9.494453, 1.908292, 7.595645], [7.580235, 3.82251, 0.005775], [7.59847, 5.702053, 1.91159], [9.494453, 3.811734, 1.911564], [9.49804, 5.702053, 0.005775], [7.59852, 3.804224, 3.807496], [7.598005, 5.702053, 5.705325], [9.494426, 3.804275, 5.705325], [9.494426, 5.702053, 3.807546], [7.59852, 3.804224, 7.603154], [7.59847, 5.702053, 9.49906], [9.494453, 3.811734, 9.499086], [9.494426, 5.702053, 7.603104], [7.580235, 7.581597, 0.005775], [7.591011, 9.495815, 1.911564], [9.494453, 7.592373, 1.911564], [9.448029, 9.449391, 0.005775], [7.59852, 7.599882, 3.807496], [7.59847, 9.495788, 5.705325], [9.494426, 7.599832, 5.705325], [9.494453, 9.495815, 3.815005], [7.59852, 7.599882, 7.603154], [7.591011, 9.495815, 9.499086], [9.494453, 7.592373, 9.499086], [9.494453, 9.495815, 7.595645]]}}, {"cell": "clean Σ5(210) tilt boundary", "k_mesh": [4, 4, 2], "energy_eV": -564531.9694971903, "stress_GPa": [[2.7026, -0.0021, 0.0071], [-0.0021, 3.1722, 0.1587], [0.0071, 0.1587, -0.5658]], "total_site_moment_bohr_magnetons": 0.0, "start_made_by": "relaxation in the learned potential PET-OMat", "start_angstrom": {"symbols": ["Rh", "Rh", "Rh", "Rh", "Rh", "Rh", "Rh", "Rh", "Rh", "Rh", "Rh", "Rh", "Rh", "Rh", "Rh", "Rh", "Rh", "Rh", "Rh", "Rh", "Rh", "Rh", "Rh", "Rh", "Rh", "Rh", "Rh", "Rh", "Rh", "Rh", "Rh", "Rh", "Rh", "Rh", "Rh", "Rh", "Rh", "Rh", "Rh", "Rh", "Rh", "Rh", "Rh", "Rh", "Rh", "Rh", "Rh", "Rh", "Rh", "Rh", "Rh", "Rh", "Rh", "Rh", "Rh", "Rh", "Rh", "Rh", "Rh", "Rh", "Rh", "Rh", "Rh", "Rh", "Rh", "Rh", "Rh", "Rh", "Rh", "Rh", "Rh", "Rh", "Rh", "Rh", "Rh", "Rh", "Rh", "Rh", "Rh", "Rh", "Rh", "Rh", "Rh", "Rh", "Rh", "Rh", "Rh", "Rh"], "cell": [[7.5994, 0.0, 0.0], [0.0, 8.496387, -0.0], [1.89985, 0.849639, 19.427952]], "positions": [[7.596911, 0.836506, 15.005157], [1.896369, 2.531126, 16.192965], [7.596736, 4.255372, 16.850908], [7.596202, 1.684321, 17.705224], [1.896916, 3.423591, 18.623136], [9.496201, 0.852896, 19.439225], [1.896686, 1.680757, 0.827361], [3.796801, 3.420027, 1.745274], [3.796267, 0.848975, 2.59959], [1.897233, 2.573221, 3.257532], [1.896242, 8.516035, 4.44534], [1.897138, 2.530826, 13.818688], [3.796963, 4.25387, 13.189652], [7.596602, 1.695828, 12.287103], [1.897002, 3.428411, 11.379844], [1.896753, 0.853775, 10.612865], [7.596351, 2.552174, 9.725249], [1.896849, 4.250572, 8.837632], [1.896601, 1.675936, 8.070653], [3.7964, 3.408519, 7.163394], [7.59604, 0.850477, 6.260846], [1.896464, 2.573521, 5.631809], [1.897361, 5.0847, 15.005157], [3.796219, 6.77932, 16.192965], [1.897186, 8.503566, 16.850908], [1.896652, 5.932514, 17.705224], [3.796766, 7.671784, 18.623136], [3.796651, 5.10109, 19.439225], [3.796536, 5.928951, 0.827361], [5.696651, 7.668221, 1.745274], [5.696117, 5.097169, 2.59959], [3.797083, 6.821415, 3.257532], [3.796092, 4.267841, 4.44534], [3.796988, 6.77902, 13.818688], [5.696813, 8.502064, 13.189652], [1.897052, 5.944022, 12.287103], [3.796852, 7.676605, 11.379844], [3.796603, 5.101969, 10.612865], [1.896801, 6.800368, 9.725249], [3.796699, 8.498766, 8.837632], [3.796451, 5.92413, 8.070653], [5.69625, 7.656713, 7.163394], [1.89649, 5.098671, 6.260846], [3.796314, 6.821715, 5.631809], [3.797211, 0.836506, 15.005157], [5.696069, 2.531126, 16.192965], [3.797036, 4.255372, 16.850908], [3.796502, 1.684321, 17.705224], [5.696616, 3.423591, 18.623136], [5.696501, 0.852896, 19.439225], [5.696386, 1.680757, 0.827361], [7.596501, 3.420027, 1.745274], [7.595967, 0.848975, 2.59959], [5.696933, 2.573221, 3.257532], [5.695942, 8.516035, 4.44534], [5.696838, 2.530826, 13.818688], [7.596663, 4.25387, 13.189652], [3.796902, 1.695828, 12.287103], [5.696702, 3.428411, 11.379844], [5.696453, 0.853775, 10.612865], [3.796651, 2.552174, 9.725249], [5.696549, 4.250572, 8.837632], [5.696301, 1.675936, 8.070653], [7.5961, 3.408519, 7.163394], [3.79634, 0.850477, 6.260846], [5.696164, 2.573521, 5.631809], [5.697061, 5.0847, 15.005157], [7.595919, 6.77932, 16.192965], [5.696886, 8.503566, 16.850908], [5.696352, 5.932514, 17.705224], [7.596466, 7.671784, 18.623136], [7.596351, 5.10109, 19.439225], [7.596236, 5.928951, 0.827361], [1.896951, 7.668221, 1.745274], [1.896417, 5.097169, 2.59959], [7.596783, 6.821415, 3.257532], [7.595792, 4.267841, 4.44534], [7.596688, 6.77902, 13.818688], [1.897113, 8.502064, 13.189652], [5.696752, 5.944022, 12.287103], [7.596552, 7.676605, 11.379844], [7.596303, 5.101969, 10.612865], [5.696501, 6.800368, 9.725249], [7.596399, 8.498766, 8.837632], [7.596151, 5.92413, 8.070653], [1.89655, 7.656713, 7.163394], [5.69619, 5.098671, 6.260846], [7.596014, 6.821715, 5.631809]]}, "relaxed_by_dft_angstrom": {"symbols": ["Rh", "Rh", "Rh", "Rh", "Rh", "Rh", "Rh", "Rh", "Rh", "Rh", "Rh", "Rh", "Rh", "Rh", "Rh", "Rh", "Rh", "Rh", "Rh", "Rh", "Rh", "Rh", "Rh", "Rh", "Rh", "Rh", "Rh", "Rh", "Rh", "Rh", "Rh", "Rh", "Rh", "Rh", "Rh", "Rh", "Rh", "Rh", "Rh", "Rh", "Rh", "Rh", "Rh", "Rh", "Rh", "Rh", "Rh", "Rh", "Rh", "Rh", "Rh", "Rh", "Rh", "Rh", "Rh", "Rh", "Rh", "Rh", "Rh", "Rh", "Rh", "Rh", "Rh", "Rh", "Rh", "Rh", "Rh", "Rh", "Rh", "Rh", "Rh", "Rh", "Rh", "Rh", "Rh", "Rh", "Rh", "Rh", "Rh", "Rh", "Rh", "Rh", "Rh", "Rh", "Rh", "Rh", "Rh", "Rh"], "cell": [[7.5994, 0.0, 0.0], [0.0, 8.496387, 0.0], [1.89985, 0.849639, 19.427952]], "positions": [[7.595962, 0.841296, 15.005958], [1.896758, 2.525566, 16.189626], [7.596158, 4.248913, 16.848943], [7.596286, 1.689015, 17.716174], [1.896842, 3.413995, 18.619415], [9.496201, 0.852897, 19.439225], [1.896761, 1.690352, 0.831082], [3.796716, 3.415333, 1.734323], [3.796845, 0.855435, 2.601555], [1.896845, 2.578782, 3.260871], [1.89719, 8.511245, 4.444539], [1.896626, 2.529513, 13.820144], [3.796508, 4.249525, 13.188499], [7.596105, 1.703137, 12.272318], [1.896562, 3.425291, 11.381947], [1.896592, 0.853884, 10.609467], [7.596351, 2.552174, 9.725249], [1.89701, 4.250464, 8.84103], [1.89704, 1.679057, 8.068551], [3.796898, 3.40121, 7.178179], [7.596494, 0.854823, 6.261998], [1.896976, 2.574835, 5.630353], [1.896412, 5.08949, 15.005958], [3.796608, 6.773759, 16.189626], [1.896608, 8.497106, 16.848943], [1.896736, 5.937208, 17.716174], [3.796692, 7.662189, 18.619415], [3.796651, 5.10109, 19.439225], [3.796611, 5.938546, 0.831082], [5.696566, 7.663527, 1.734323], [5.696695, 5.103628, 2.601555], [3.796695, 6.826975, 3.260871], [3.79704, 4.263051, 4.444539], [3.796476, 6.777706, 13.820144], [5.696358, 8.497718, 13.188499], [1.896555, 5.951331, 12.272318], [3.796412, 7.673484, 11.381947], [3.796442, 5.102077, 10.609467], [1.896801, 6.800367, 9.725249], [3.79686, 8.498657, 8.84103], [3.79689, 5.92725, 8.068551], [5.696748, 7.649404, 7.178179], [1.896944, 5.103017, 6.261998], [3.796826, 6.823028, 5.630353], [3.796262, 0.841296, 15.005958], [5.696458, 2.525566, 16.189626], [3.796458, 4.248913, 16.848943], [3.796586, 1.689015, 17.716174], [5.696542, 3.413995, 18.619415], [5.696501, 0.852897, 19.439225], [5.696461, 1.690352, 0.831082], [7.596416, 3.415333, 1.734323], [7.596545, 0.855435, 2.601555], [5.696545, 2.578782, 3.260871], [5.69689, 8.511245, 4.444539], [5.696326, 2.529513, 13.820144], [7.596208, 4.249525, 13.188499], [3.796405, 1.703137, 12.272318], [5.696262, 3.425291, 11.381947], [5.696292, 0.853884, 10.609467], [3.796651, 2.552174, 9.725249], [5.69671, 4.250464, 8.84103], [5.69674, 1.679057, 8.068551], [7.596598, 3.40121, 7.178179], [3.796794, 0.854823, 6.261998], [5.696676, 2.574835, 5.630353], [5.696112, 5.08949, 15.005958], [7.596308, 6.773759, 16.189626], [5.696308, 8.497106, 16.848943], [5.696436, 5.937208, 17.716174], [7.596392, 7.662189, 18.619415], [7.596351, 5.10109, 19.439225], [7.596311, 5.938546, 0.831082], [1.896866, 7.663527, 1.734323], [1.896995, 5.103628, 2.601555], [7.596395, 6.826975, 3.260871], [7.59674, 4.263051, 4.444539], [7.596176, 6.777706, 13.820144], [1.896658, 8.497718, 13.188499], [5.696255, 5.951331, 12.272318], [7.596112, 7.673484, 11.381947], [7.596142, 5.102077, 10.609467], [5.696501, 6.800367, 9.725249], [7.59656, 8.498657, 8.84103], [7.59659, 5.92725, 8.068551], [1.897048, 7.649404, 7.178179], [5.696644, 5.103017, 6.261998], [7.596526, 6.823028, 5.630353]]}}, {"cell": "Σ5(210) tilt boundary with one Bi", "site": "in place of one Rh, 0.0 Å from site 2, 12 neighbours at 2.84–2.93 Å and the next at 3.80", "energy_from_the_grain_eV": -1.221, "k_mesh": [4, 4, 2], "energy_eV": -570528.0763495778, "stress_GPa": [[1.0586, -0.0004, 0.0073], [-0.0004, 1.4285, 0.1004], [0.0073, 0.1004, -2.8889]], "total_site_moment_bohr_magnetons": 0.0, "start_made_by": "relaxation in the learned potential PET-OMat", "start_angstrom": {"symbols": ["Rh", "Rh", "Rh", "Rh", "Rh", "Rh", "Rh", "Rh", "Rh", "Rh", "Rh", "Rh", "Rh", "Rh", "Rh", "Rh", "Rh", "Rh", "Rh", "Rh", "Rh", "Rh", "Bi", "Rh", "Rh", "Rh", "Rh", "Rh", "Rh", "Rh", "Rh", "Rh", "Rh", "Rh", "Rh", "Rh", "Rh", "Rh", "Rh", "Rh", "Rh", "Rh", "Rh", "Rh", "Rh", "Rh", "Rh", "Rh", "Rh", "Rh", "Rh", "Rh", "Rh", "Rh", "Rh", "Rh", "Rh", "Rh", "Rh", "Rh", "Rh", "Rh", "Rh", "Rh", "Rh", "Rh", "Rh", "Rh", "Rh", "Rh", "Rh", "Rh", "Rh", "Rh", "Rh", "Rh", "Rh", "Rh", "Rh", "Rh", "Rh", "Rh", "Rh", "Rh", "Rh", "Rh", "Rh", "Rh"], "cell": [[7.5994, 0.0, 0.0], [0.0, 8.496387, 0.0], [1.89985, 0.849639, 19.427952]], "positions": [[7.587724, 0.845814, 15.011643], [1.897556, 2.467909, 16.213242], [7.567181, 4.235088, 16.93811], [7.591908, 1.681623, 17.741689], [1.897946, 3.418665, 18.633345], [9.497602, 0.858535, 19.463689], [1.897138, 1.696952, 0.851026], [3.797974, 3.425271, 1.767687], [3.797905, 0.866033, 2.631302], [1.89399, 2.583324, 3.273919], [1.896801, 8.516781, 4.456195], [1.895752, 2.461729, 13.800782], [3.826467, 4.230367, 13.112678], [7.58801, 1.689905, 12.257998], [1.895641, 3.425793, 11.381261], [1.89563, 0.855004, 10.597661], [7.595521, 2.553818, 9.715652], [1.896112, 4.251807, 8.834609], [1.895828, 1.683197, 8.063894], [3.794409, 3.403836, 7.173049], [7.593917, 0.860491, 6.257318], [1.895583, 2.577927, 5.63492], [1.897932, 5.073996, 15.014053], [3.854741, 6.811192, 16.21205], [1.897606, 8.465499, 16.884334], [1.897567, 5.980535, 17.79305], [3.799294, 7.665461, 18.658687], [3.795904, 5.110083, 19.484184], [3.79773, 5.943621, 0.861634], [5.69709, 7.675753, 1.76319], [5.697274, 5.111823, 2.635624], [3.798268, 6.836626, 3.275473], [3.795768, 4.264816, 4.45824], [3.852175, 6.806301, 13.80616], [5.695999, 8.517758, 13.143604], [1.895437, 5.990635, 12.205958], [3.796219, 7.672374, 11.354473], [3.792855, 5.104243, 10.578685], [1.895728, 6.814224, 9.687759], [3.79736, 8.505285, 8.824422], [3.796656, 5.928843, 8.053663], [5.696317, 7.653464, 7.170543], [1.896137, 5.10718, 6.259602], [3.794915, 6.828269, 5.632506], [3.803403, 0.843859, 15.011137], [5.697077, 2.529022, 16.198447], [3.826703, 4.235289, 16.938549], [3.803582, 1.681668, 17.741994], [5.697579, 3.403665, 18.666502], [5.697586, 0.859295, 19.483502], [5.698245, 1.696896, 0.850494], [7.597824, 3.420402, 1.7542], [7.597934, 0.865648, 2.619194], [5.701852, 2.582813, 3.273194], [5.696621, 8.51648, 4.452783], [5.695285, 2.526612, 13.822556], [7.564059, 4.230407, 13.114699], [3.803473, 1.689661, 12.25787], [5.695121, 3.410172, 11.346318], [5.695226, 0.852811, 10.579208], [3.794839, 2.553746, 9.715645], [5.695462, 4.254208, 8.824639], [5.695447, 1.682156, 8.05604], [7.597687, 3.403892, 7.173612], [3.797581, 0.860927, 6.257443], [5.695719, 2.582105, 5.632928], [5.694224, 5.109382, 15.012362], [7.540844, 6.810334, 16.210837], [5.697615, 8.520771, 16.909914], [5.697736, 5.935973, 17.770406], [7.596245, 7.665155, 18.65807], [7.599558, 5.110097, 19.484018], [7.597299, 5.953907, 0.878693], [1.898879, 7.675397, 1.76356], [1.898853, 5.112159, 2.635435], [7.59724, 6.84081, 3.276034], [7.597298, 4.263999, 4.457331], [7.539226, 6.805809, 13.806166], [1.895653, 8.458096, 13.169828], [5.695624, 5.944568, 12.229431], [7.594183, 7.672363, 11.354281], [7.59756, 5.103778, 10.579198], [5.695131, 6.80152, 9.706685], [7.593838, 8.50518, 8.824514], [7.59436, 5.928139, 8.055339], [1.896067, 7.654975, 7.172613], [5.69586, 5.108423, 6.258995], [7.596233, 6.827011, 5.632762]]}, "relaxed_by_dft_angstrom": {"symbols": ["Rh", "Rh", "Rh", "Rh", "Rh", "Rh", "Rh", "Rh", "Rh", "Rh", "Rh", "Rh", "Rh", "Rh", "Rh", "Rh", "Rh", "Rh", "Rh", "Rh", "Rh", "Rh", "Bi", "Rh", "Rh", "Rh", "Rh", "Rh", "Rh", "Rh", "Rh", "Rh", "Rh", "Rh", "Rh", "Rh", "Rh", "Rh", "Rh", "Rh", "Rh", "Rh", "Rh", "Rh", "Rh", "Rh", "Rh", "Rh", "Rh", "Rh", "Rh", "Rh", "Rh", "Rh", "Rh", "Rh", "Rh", "Rh", "Rh", "Rh", "Rh", "Rh", "Rh", "Rh", "Rh", "Rh", "Rh", "Rh", "Rh", "Rh", "Rh", "Rh", "Rh", "Rh", "Rh", "Rh", "Rh", "Rh", "Rh", "Rh", "Rh", "Rh", "Rh", "Rh", "Rh", "Rh", "Rh", "Rh"], "cell": [[7.5994, 0.0, 0.0], [0.0, 8.496387, 0.0], [1.89985, 0.849639, 19.427952]], "positions": [[7.591037, 0.836281, 15.009439], [1.897237, 2.474288, 16.211073], [7.555167, 4.2368, 16.948704], [7.591446, 1.683268, 17.7395], [1.897557, 3.425164, 18.631695], [9.497051, 0.859467, 19.468675], [1.895116, 1.696983, 0.849486], [3.797636, 3.429902, 1.767621], [3.797405, 0.869064, 2.631114], [1.893684, 2.584118, 3.273625], [1.897577, 8.51772, 4.453445], [1.896445, 2.460464, 13.803298], [3.84023, 4.228648, 13.10499], [7.588199, 1.687603, 12.260541], [1.895962, 3.42844, 11.38237], [1.895935, 0.852751, 10.593718], [7.598403, 2.551588, 9.717084], [1.896575, 4.249731, 8.832334], [1.896489, 1.681148, 8.061974], [3.79257, 3.402791, 7.173539], [7.592791, 0.859549, 6.254617], [1.896031, 2.577671, 5.634336], [1.89687, 5.049786, 15.010216], [3.857173, 6.814514, 16.214766], [1.897302, 8.471047, 16.884868], [1.897422, 5.975543, 17.771801], [3.796071, 7.671035, 18.657853], [3.79426, 5.112744, 19.487505], [3.797693, 5.944872, 0.860693], [5.697098, 7.677806, 1.763132], [5.698084, 5.114577, 2.641136], [3.797592, 6.840884, 3.275734], [3.795626, 4.266137, 4.456932], [3.853342, 6.809485, 13.808768], [5.695979, 8.514068, 13.148138], [1.896273, 5.979211, 12.227912], [3.794067, 7.672232, 11.355074], [3.792741, 5.104266, 10.577977], [1.896339, 6.809055, 9.689771], [3.79754, 8.503302, 8.823081], [3.797471, 5.929671, 8.05313], [5.696206, 7.653085, 7.170132], [1.89666, 5.106008, 6.255653], [3.794607, 6.827097, 5.63337], [3.801392, 0.836512, 15.008926], [5.697354, 2.52986, 16.195077], [3.8389, 4.236732, 16.94839], [3.802915, 1.683179, 17.739353], [5.697133, 3.40838, 18.668532], [5.697087, 0.859277, 19.480685], [5.699173, 1.696788, 0.848681], [7.596532, 3.421037, 1.755791], [7.597205, 0.866717, 2.622904], [5.701489, 2.582792, 3.273494], [5.695948, 8.518045, 4.451987], [5.695376, 2.520419, 13.825769], [7.551779, 4.228648, 13.105058], [3.803496, 1.687242, 12.260529], [5.695646, 3.409704, 11.344077], [5.695827, 0.850898, 10.580457], [3.793285, 2.551328, 9.71753], [5.695453, 4.255429, 8.823596], [5.695868, 1.680801, 8.057064], [7.599229, 3.403482, 7.17389], [3.799266, 0.859423, 6.2546], [5.695916, 2.583302, 5.634364], [5.696549, 5.117023, 15.009774], [7.537306, 6.81472, 16.214813], [5.697198, 8.521978, 16.902465], [5.697063, 5.939358, 17.774929], [7.598312, 7.671072, 18.658362], [7.600172, 5.113076, 19.487681], [7.596752, 5.951428, 0.876565], [1.897533, 7.677418, 1.762436], [1.896928, 5.114645, 2.637863], [7.597276, 6.842118, 3.276618], [7.597232, 4.265341, 4.45777], [7.538444, 6.809374, 13.808771], [1.89631, 8.459315, 13.162498], [5.695747, 5.943888, 12.230942], [7.597484, 7.672487, 11.35558], [7.598773, 5.104687, 10.577529], [5.69558, 6.798788, 9.710141], [7.594358, 8.503149, 8.823755], [7.59413, 5.92805, 8.05576], [1.895562, 7.655893, 7.171615], [5.695105, 5.106586, 6.255986], [7.596356, 6.827174, 5.633562]]}}, {"cell": "Σ5(210) tilt boundary with one Bi", "site": "in place of one Rh, 0.3 Å from site 3, 11 neighbours at 2.70–3.05 Å and the next at 3.38", "energy_from_the_grain_eV": -0.911, "k_mesh": [4, 4, 2], "energy_eV": -570527.7870402288, "stress_GPa": [[0.9524, -0.0013, 0.0032], [-0.0013, 1.3556, 0.1163], [0.0032, 0.1163, -2.3936]], "total_site_moment_bohr_magnetons": 0.0, "start_made_by": "relaxation in the learned potential PET-OMat", "start_angstrom": {"symbols": ["Rh", "Rh", "Rh", "Rh", "Rh", "Rh", "Rh", "Rh", "Rh", "Rh", "Rh", "Rh", "Rh", "Rh", "Rh", "Rh", "Rh", "Rh", "Rh", "Rh", "Rh", "Rh", "Rh", "Rh", "Rh", "Rh", "Rh", "Rh", "Rh", "Rh", "Rh", "Rh", "Rh", "Rh", "Rh", "Rh", "Rh", "Rh", "Rh", "Rh", "Rh", "Rh", "Rh", "Rh", "Rh", "Rh", "Rh", "Rh", "Rh", "Rh", "Rh", "Rh", "Rh", "Rh", "Rh", "Rh", "Bi", "Rh", "Rh", "Rh", "Rh", "Rh", "Rh", "Rh", "Rh", "Rh", "Rh", "Rh", "Rh", "Rh", "Rh", "Rh", "Rh", "Rh", "Rh", "Rh", "Rh", "Rh", "Rh", "Rh", "Rh", "Rh", "Rh", "Rh", "Rh", "Rh", "Rh", "Rh"], "cell": [[7.5994, 0.0, 0.0], [0.0, 8.496387, 0.0], [1.89985, 0.849639, 19.427952]], "positions": [[7.595609, 0.912054, 15.029458], [1.901233, 2.560764, 16.207421], [7.596903, 4.269185, 16.885157], [7.597869, 1.721591, 17.735853], [1.89246, 3.441533, 18.644965], [9.496268, 0.882873, 19.452894], [1.898018, 1.717891, 0.845296], [3.798601, 3.443416, 1.750758], [3.799134, 0.882925, 2.613871], [1.897956, 2.608504, 3.263405], [1.896617, 8.515367, 4.439362], [2.001481, 2.444213, 13.82543], [3.793552, 4.23863, 13.145772], [7.594578, 1.643227, 12.250709], [1.904575, 3.38886, 11.352931], [1.88865, 0.817606, 10.582737], [7.59489, 2.528199, 9.71638], [1.89569, 4.230268, 8.827575], [1.900252, 1.659744, 8.059271], [3.796057, 3.3849, 7.158461], [7.595498, 0.838691, 6.254154], [1.893459, 2.551073, 5.624972], [2.051396, 5.14772, 15.105623], [3.7979, 6.836218, 16.224605], [1.888802, 8.528263, 16.870095], [1.896136, 5.969587, 17.750399], [3.79813, 7.693485, 18.647844], [3.798305, 5.13052, 19.472316], [3.796477, 5.968693, 0.851079], [5.698864, 7.687891, 1.737184], [5.698492, 5.132189, 2.616897], [3.799685, 6.863461, 3.263551], [3.796491, 4.265686, 4.438603], [3.795156, 6.757595, 13.808262], [5.66834, 8.477715, 13.159587], [1.893772, 5.957548, 12.242921], [3.795171, 7.653067, 11.357496], [3.795376, 5.081012, 10.591823], [1.892826, 6.77231, 9.701213], [3.795633, 8.473529, 8.819495], [3.795563, 5.904668, 8.057329], [5.693294, 7.630661, 7.16223], [1.897912, 5.085056, 6.248627], [3.795511, 6.797136, 5.622734], [3.795631, 0.79041, 15.027953], [5.694264, 2.55985, 16.20728], [3.797879, 4.267656, 16.930911], [3.797872, 1.709927, 17.738021], [5.703745, 3.441425, 18.644841], [5.699356, 0.883041, 19.452992], [5.697861, 1.715692, 0.850888], [7.597554, 3.443747, 1.750714], [7.597058, 0.882419, 2.613911], [5.698117, 2.609862, 3.264956], [5.697013, 8.513675, 4.437802], [5.590188, 2.446651, 13.825193], [7.597567, 4.21937, 13.563523], [3.795804, 1.676133, 12.190154], [5.684992, 3.389036, 11.352825], [5.701673, 0.817443, 10.582599], [3.795302, 2.527462, 9.688788], [5.69573, 4.230412, 8.827232], [5.690758, 1.659674, 8.05939], [7.595844, 3.380651, 7.171731], [3.795764, 0.837469, 6.250109], [5.697732, 2.550582, 5.625559], [5.53972, 5.146266, 15.101702], [7.598063, 6.771742, 16.197947], [5.706781, 8.528033, 16.870802], [5.700183, 5.969537, 17.75015], [7.597467, 7.688268, 18.62843], [7.597666, 5.135639, 19.468351], [7.59902, 5.967819, 0.849735], [1.897608, 7.69466, 1.749554], [1.897951, 5.13286, 2.620409], [7.596075, 6.862552, 3.26625], [7.596661, 4.264302, 4.442572], [7.595138, 6.935198, 13.839937], [1.922582, 8.477547, 13.158808], [5.69693, 5.956051, 12.244138], [7.594447, 7.625978, 11.344342], [7.594709, 5.072964, 10.585991], [5.697918, 6.772203, 9.701492], [7.595253, 8.476242, 8.811897], [7.595314, 5.906898, 8.042377], [1.898786, 7.630565, 7.162388], [5.693647, 5.084982, 6.248263], [7.595213, 6.799025, 5.627334]]}, "relaxed_by_dft_angstrom": {"symbols": ["Rh", "Rh", "Rh", "Rh", "Rh", "Rh", "Rh", "Rh", "Rh", "Rh", "Rh", "Rh", "Rh", "Rh", "Rh", "Rh", "Rh", "Rh", "Rh", "Rh", "Rh", "Rh", "Rh", "Rh", "Rh", "Rh", "Rh", "Rh", "Rh", "Rh", "Rh", "Rh", "Rh", "Rh", "Rh", "Rh", "Rh", "Rh", "Rh", "Rh", "Rh", "Rh", "Rh", "Rh", "Rh", "Rh", "Rh", "Rh", "Rh", "Rh", "Rh", "Rh", "Rh", "Rh", "Rh", "Rh", "Bi", "Rh", "Rh", "Rh", "Rh", "Rh", "Rh", "Rh", "Rh", "Rh", "Rh", "Rh", "Rh", "Rh", "Rh", "Rh", "Rh", "Rh", "Rh", "Rh", "Rh", "Rh", "Rh", "Rh", "Rh", "Rh", "Rh", "Rh", "Rh", "Rh", "Rh", "Rh"], "cell": [[7.5994, 0.0, 0.0], [0.0, 8.496387, 0.0], [1.89985, 0.849639, 19.427952]], "positions": [[7.596704, 0.908011, 15.03413], [1.895614, 2.560593, 16.20779], [7.596877, 4.277554, 16.897838], [7.596678, 1.727286, 17.736048], [1.89313, 3.444098, 18.64539], [9.497074, 0.882958, 19.450426], [1.89709, 1.71636, 0.847048], [3.795575, 3.447276, 1.751327], [3.799656, 0.884265, 2.612861], [1.896299, 2.611457, 3.264249], [1.898151, 8.514589, 4.439054], [1.994538, 2.439474, 13.824672], [3.796741, 4.237663, 13.156697], [7.595761, 1.636292, 12.249951], [1.906193, 3.388328, 11.351478], [1.890629, 0.815956, 10.582407], [7.595708, 2.526247, 9.718917], [1.896425, 4.227785, 8.829156], [1.900867, 1.657705, 8.059449], [3.796181, 3.386432, 7.157947], [7.595829, 0.837573, 6.25284], [1.894936, 2.548487, 5.624445], [2.043603, 5.138081, 15.105474], [3.797247, 6.839904, 16.222819], [1.883862, 8.526144, 16.868677], [1.899995, 5.970822, 17.747393], [3.797628, 7.697148, 18.643926], [3.79781, 5.129694, 19.468093], [3.795899, 5.970081, 0.85105], [5.698214, 7.691135, 1.740257], [5.697161, 5.134401, 2.616787], [3.797614, 6.866454, 3.26423], [3.796416, 4.268301, 4.437255], [3.795829, 6.759097, 13.813139], [5.668484, 8.475896, 13.158844], [1.900647, 5.951141, 12.252054], [3.795884, 7.660476, 11.359379], [3.79598, 5.080969, 10.592157], [1.894615, 6.770258, 9.704035], [3.796246, 8.468548, 8.81669], [3.796129, 5.901234, 8.062451], [5.693946, 7.630648, 7.16092], [1.896228, 5.082876, 6.248002], [3.796053, 6.793049, 5.623964], [3.795976, 0.79877, 15.024762], [5.69929, 2.560921, 16.207583], [3.7973, 4.267258, 16.918583], [3.797425, 1.712143, 17.734861], [5.701327, 3.443569, 18.645743], [5.696785, 0.883326, 19.451029], [5.697356, 1.715917, 0.850191], [7.598426, 3.448182, 1.749423], [7.594818, 0.884666, 2.612886], [5.698226, 2.616135, 3.264352], [5.695536, 8.514233, 4.438112], [5.597346, 2.438589, 13.824898], [7.595575, 4.235854, 13.52297], [3.795905, 1.673301, 12.200914], [5.685727, 3.388338, 11.351362], [5.701269, 0.815808, 10.582761], [3.796172, 2.525459, 9.688745], [5.69582, 4.228131, 8.828648], [5.691702, 1.657836, 8.060011], [7.595742, 3.379121, 7.171213], [3.796244, 0.835144, 6.243432], [5.697286, 2.547397, 5.62447], [5.54868, 5.138, 15.105064], [7.596993, 6.77679, 16.204706], [5.710212, 8.525848, 16.869051], [5.694249, 5.970656, 17.746808], [7.596605, 7.691418, 18.63214], [7.596236, 5.136241, 19.469203], [7.598249, 5.968678, 0.848681], [1.896363, 7.69714, 1.748968], [1.897423, 5.135165, 2.622143], [7.596965, 6.866468, 3.266483], [7.59713, 4.267552, 4.439295], [7.595446, 6.945045, 13.849337], [1.923614, 8.475988, 13.15937], [5.691227, 5.951499, 12.251478], [7.595881, 7.619544, 11.34585], [7.595919, 5.068855, 10.590016], [5.69736, 6.7702, 9.704066], [7.595733, 8.473354, 8.810763], [7.59578, 5.905781, 8.039976], [1.898306, 7.630522, 7.161391], [5.696162, 5.082726, 6.247711], [7.595487, 6.797132, 5.625821]]}}, {"cell": "Σ5(210) tilt boundary with one Bi", "site": "in place of one Rh, 0.3 Å from site 3, 11 neighbours at 2.71–3.08 Å and the next at 3.36", "energy_from_the_grain_eV": -0.857, "k_mesh": [4, 4, 2], "energy_eV": -570527.734114442, "stress_GPa": [[1.002, -0.0012, 0.0014], [-0.0012, 1.3111, 0.1482], [0.0014, 0.1482, -2.3616]], "total_site_moment_bohr_magnetons": 0.0, "start_made_by": "relaxation in the learned potential PET-OMat", "start_angstrom": {"symbols": ["Rh", "Rh", "Rh", "Rh", "Rh", "Rh", "Rh", "Rh", "Rh", "Rh", "Rh", "Rh", "Rh", "Rh", "Rh", "Rh", "Rh", "Rh", "Rh", "Rh", "Rh", "Rh", "Rh", "Rh", "Rh", "Rh", "Rh", "Rh", "Rh", "Rh", "Rh", "Rh", "Rh", "Rh", "Rh", "Rh", "Rh", "Rh", "Rh", "Rh", "Rh", "Rh", "Rh", "Rh", "Rh", "Rh", "Rh", "Rh", "Rh", "Rh", "Rh", "Rh", "Bi", "Rh", "Rh", "Rh", "Rh", "Rh", "Rh", "Rh", "Rh", "Rh", "Rh", "Rh", "Rh", "Rh", "Rh", "Rh", "Rh", "Rh", "Rh", "Rh", "Rh", "Rh", "Rh", "Rh", "Rh", "Rh", "Rh", "Rh", "Rh", "Rh", "Rh", "Rh", "Rh", "Rh", "Rh", "Rh"], "cell": [[7.5994, 0.0, 0.0], [0.0, 8.496387, 0.0], [1.89985, 0.849639, 19.427952]], "positions": [[7.594126, 0.850852, 14.990683], [1.897116, 2.574329, 16.180825], [7.589684, 4.282784, 16.838608], [7.599029, 1.723798, 17.701976], [1.897232, 3.455502, 18.614009], [9.496553, 0.891247, 19.407679], [1.904483, 1.741116, 0.801145], [3.797599, 3.461688, 1.652448], [3.795908, 0.884499, 2.554869], [2.002159, 2.684494, 3.265864], [2.048627, 8.456471, 4.545187], [1.896285, 2.499262, 13.81783], [3.79529, 4.225885, 13.196816], [7.596267, 1.678361, 12.279906], [1.895367, 3.401339, 11.393119], [1.895642, 0.827867, 10.624088], [7.59575, 2.528647, 9.743497], [1.894231, 4.224279, 8.85664], [1.891118, 1.654902, 8.09263], [3.796704, 3.386055, 7.199146], [7.595647, 0.840248, 6.297751], [1.900843, 2.543075, 5.647085], [1.894846, 5.096657, 14.997887], [3.798645, 6.818703, 16.173442], [1.897164, 8.532914, 16.806159], [1.897221, 5.973005, 17.682455], [3.792673, 7.708936, 18.598314], [3.79171, 5.15194, 19.408221], [3.797052, 5.977307, 0.80371], [5.706957, 7.682737, 1.714588], [5.667821, 5.143934, 2.562034], [3.796785, 6.867902, 3.246268], [3.797182, 4.323329, 4.458672], [3.797609, 6.745898, 13.815713], [5.695098, 8.475477, 13.194572], [1.896579, 5.924969, 12.280929], [3.795444, 7.648559, 11.395711], [3.795439, 5.073338, 10.623402], [1.897655, 6.77307, 9.743076], [3.796423, 8.473043, 8.874293], [3.796194, 5.900221, 8.096348], [5.697576, 7.622476, 7.209163], [1.886699, 5.078566, 6.283776], [3.796621, 6.762976, 5.663057], [3.796896, 0.850923, 14.991195], [5.697015, 2.557588, 16.171519], [3.803995, 4.282538, 16.838357], [3.795224, 1.723939, 17.701956], [5.697223, 3.460032, 18.581844], [5.697082, 0.891056, 19.420492], [5.689463, 1.740547, 0.801174], [7.596826, 3.490358, 1.71539], [7.598559, 0.901848, 3.003235], [5.59251, 2.683156, 3.265625], [5.544239, 8.457465, 4.542478], [5.695746, 2.502176, 13.812502], [7.596691, 4.226724, 13.19254], [3.79586, 1.680182, 12.277718], [5.695964, 3.40191, 11.39054], [5.696156, 0.828237, 10.623352], [3.795717, 2.528291, 9.738335], [5.698391, 4.22464, 8.855723], [5.701844, 1.654921, 8.09259], [7.596602, 3.373924, 7.195486], [3.796693, 0.845354, 6.344898], [5.692169, 2.543451, 5.646963], [5.696674, 5.096127, 14.991862], [7.595107, 6.819339, 16.172829], [5.696879, 8.532096, 16.83953], [5.697145, 5.979305, 17.692604], [7.601298, 7.708683, 18.598908], [7.602848, 5.151847, 19.40798], [7.596776, 5.998837, 0.794569], [1.886756, 7.681845, 1.713646], [1.927508, 5.143724, 2.561589], [7.596547, 6.669966, 3.28444], [7.59584, 4.196946, 4.472475], [7.594166, 6.746109, 13.813269], [1.897186, 8.474392, 13.195036], [5.695888, 5.924572, 12.27885], [7.595502, 7.648014, 11.393407], [7.595984, 5.077721, 10.613215], [5.694047, 6.773083, 9.743078], [7.596064, 8.467884, 8.870017], [7.596096, 5.904191, 8.078164], [1.89648, 7.622189, 7.209486], [5.706217, 5.078739, 6.283725], [7.59647, 6.829899, 5.640816]]}, "relaxed_by_dft_angstrom": {"symbols": ["Rh", "Rh", "Rh", "Rh", "Rh", "Rh", "Rh", "Rh", "Rh", "Rh", "Rh", "Rh", "Rh", "Rh", "Rh", "Rh", "Rh", "Rh", "Rh", "Rh", "Rh", "Rh", "Rh", "Rh", "Rh", "Rh", "Rh", "Rh", "Rh", "Rh", "Rh", "Rh", "Rh", "Rh", "Rh", "Rh", "Rh", "Rh", "Rh", "Rh", "Rh", "Rh", "Rh", "Rh", "Rh", "Rh", "Rh", "Rh", "Rh", "Rh", "Rh", "Rh", "Bi", "Rh", "Rh", "Rh", "Rh", "Rh", "Rh", "Rh", "Rh", "Rh", "Rh", "Rh", "Rh", "Rh", "Rh", "Rh", "Rh", "Rh", "Rh", "Rh", "Rh", "Rh", "Rh", "Rh", "Rh", "Rh", "Rh", "Rh", "Rh", "Rh", "Rh", "Rh", "Rh", "Rh", "Rh", "Rh"], "cell": [[7.5994, 0.0, 0.0], [0.0, 8.496387, 0.0], [1.89985, 0.849639, 19.427952]], "positions": [[7.595395, 0.851675, 14.988785], [1.896621, 2.573594, 16.180522], [7.589226, 4.281021, 16.838013], [7.602505, 1.720623, 17.702565], [1.896936, 3.457694, 18.617267], [9.496635, 0.894868, 19.414113], [1.908789, 1.738942, 0.798355], [3.796663, 3.46046, 1.658734], [3.797143, 0.883777, 2.567626], [1.990999, 2.686918, 3.262882], [2.036299, 8.467245, 4.545193], [1.896277, 2.498135, 13.816152], [3.794738, 4.223524, 13.194943], [7.594876, 1.676077, 12.282374], [1.895305, 3.401275, 11.390853], [1.896933, 0.826735, 10.626873], [7.596333, 2.528208, 9.740951], [1.89629, 4.225564, 8.853468], [1.893974, 1.656487, 8.094801], [3.796472, 3.387268, 7.193328], [7.596009, 0.83622, 6.30711], [1.896476, 2.546495, 5.645835], [1.895455, 5.094096, 14.996401], [3.801877, 6.81931, 16.174268], [1.896598, 8.529643, 16.79734], [1.896862, 5.97297, 17.682567], [3.791491, 7.710918, 18.600472], [3.790238, 5.152839, 19.408234], [3.796279, 5.968043, 0.805989], [5.697867, 7.684347, 1.720818], [5.665639, 5.141006, 2.56435], [3.797105, 6.862631, 3.252194], [3.796723, 4.315994, 4.456707], [3.79986, 6.742419, 13.818443], [5.694169, 8.474682, 13.195986], [1.896612, 5.923307, 12.285902], [3.796217, 7.647454, 11.396137], [3.79558, 5.07378, 10.624616], [1.897473, 6.77438, 9.742968], [3.796653, 8.477246, 8.869438], [3.796781, 5.901287, 8.094218], [5.694057, 7.623271, 7.206077], [1.884244, 5.083133, 6.280114], [3.796375, 6.766032, 5.66295], [3.79722, 0.853836, 14.991701], [5.696869, 2.556235, 16.175871], [3.803713, 4.28117, 16.837092], [3.790528, 1.721564, 17.702814], [5.696714, 3.464144, 18.5834], [5.696536, 0.889539, 19.419878], [5.684827, 1.739088, 0.798228], [7.596492, 3.501209, 1.710185], [7.596438, 0.884601, 2.951508], [5.602859, 2.687044, 3.26275], [5.557061, 8.467597, 4.544907], [5.696483, 2.503248, 13.813481], [7.597813, 4.225066, 13.191125], [3.797638, 1.679513, 12.281083], [5.697471, 3.401128, 11.387998], [5.695867, 0.826917, 10.624387], [3.796267, 2.531084, 9.73916], [5.696748, 4.225774, 8.852799], [5.699266, 1.65663, 8.093627], [7.596198, 3.372301, 7.19302], [3.796552, 0.846438, 6.331829], [5.696282, 2.546428, 5.645566], [5.697765, 5.085269, 14.985936], [7.591376, 6.817553, 16.174466], [5.696498, 8.535015, 16.848343], [5.696449, 5.978935, 17.694505], [7.601749, 7.711081, 18.600555], [7.602739, 5.152873, 19.408335], [7.596831, 6.006593, 0.796018], [1.895332, 7.684728, 1.722381], [1.927693, 5.141371, 2.564793], [7.595462, 6.658676, 3.292243], [7.596908, 4.202205, 4.481212], [7.592509, 6.746162, 13.816218], [1.898839, 8.472329, 13.199507], [5.696122, 5.923021, 12.280776], [7.596335, 7.646037, 11.394072], [7.596841, 5.077373, 10.615056], [5.695576, 6.773972, 9.742737], [7.596393, 8.470794, 8.867612], [7.596162, 5.904197, 8.081181], [1.899185, 7.623794, 7.206141], [5.709034, 5.083164, 6.279348], [7.596711, 6.830137, 5.646222]]}}, {"cell": "clean Σ9(221) tilt boundary", "k_mesh": [4, 4, 2], "energy_eV": -615856.3910071611, "stress_GPa": [[0.2942, -0.0, -0.0], [-0.0, -0.4854, -0.0], [-0.0, -0.0, -0.7075]], "total_site_moment_bohr_magnetons": 0.0, "start_made_by": "relaxation in the learned potential PET-OMat", "start_angstrom": {"symbols": ["Rh", "Rh", "Rh", "Rh", "Rh", "Rh", "Rh", "Rh", "Rh", "Rh", "Rh", "Rh", "Rh", "Rh", "Rh", "Rh", "Rh", "Rh", "Rh", "Rh", "Rh", "Rh", "Rh", "Rh", "Rh", "Rh", "Rh", "Rh", "Rh", "Rh", "Rh", "Rh", "Rh", "Rh", "Rh", "Rh", "Rh", "Rh", "Rh", "Rh", "Rh", "Rh", "Rh", "Rh", "Rh", "Rh", "Rh", "Rh", "Rh", "Rh", "Rh", "Rh", "Rh", "Rh", "Rh", "Rh", "Rh", "Rh", "Rh", "Rh", "Rh", "Rh", "Rh", "Rh", "Rh", "Rh", "Rh", "Rh", "Rh", "Rh", "Rh", "Rh", "Rh", "Rh", "Rh", "Rh", "Rh", "Rh", "Rh", "Rh", "Rh", "Rh", "Rh", "Rh", "Rh", "Rh", "Rh", "Rh", "Rh", "Rh", "Rh", "Rh", "Rh", "Rh", "Rh", "Rh"], "cell": [[8.060381, -0.0, -0.0], [-0.0, 8.060381, -0.0], [0.0, 0.0, 20.782022]], "positions": [[3.3586, 7.579174, 16.051456], [4.701997, 1.852554, 16.621307], [3.3586, 4.03587, 17.299337], [4.701997, 6.291034, 17.965432], [3.3586, 0.482644, 18.555604], [4.701997, 2.700612, 19.188815], [3.3586, 4.92499, 19.835748], [4.701997, 7.198304, 20.455529], [0.671807, 1.362302, 0.320441], [2.015203, 3.58027, 0.953652], [0.671807, 5.832261, 1.543824], [2.015203, 0.027043, 2.209919], [0.671807, 2.21036, 2.887949], [2.015203, 4.54412, 3.4578], [0.671807, 6.694467, 4.010562], [2.015203, 2.664277, 5.107683], [2.015203, 5.428828, 15.498694], [3.3586, 1.398637, 14.401573], [2.015203, 3.548984, 13.848811], [3.3586, 5.882744, 13.27896], [2.015203, 8.066061, 12.600929], [3.3586, 2.260843, 11.934835], [2.015203, 4.512834, 11.344663], [3.3586, 6.730802, 10.711452], [2.015203, 0.8948, 10.064519], [3.3586, 3.168114, 9.444737], [2.015203, 5.392493, 8.797804], [3.3586, 7.61046, 8.164593], [2.015203, 1.80207, 7.574421], [3.3586, 4.057234, 6.908327], [2.015203, 6.240551, 6.230296], [3.3586, 0.51393, 5.660445], [6.045394, 7.579174, 16.051456], [7.388791, 1.852554, 16.621307], [6.045394, 4.03587, 17.299337], [7.388791, 6.291034, 17.965432], [6.045394, 0.482644, 18.555604], [7.388791, 2.700612, 19.188815], [6.045394, 4.92499, 19.835748], [7.388791, 7.198304, 20.455529], [3.3586, 1.362302, 0.320441], [4.701997, 3.58027, 0.953652], [3.3586, 5.832261, 1.543824], [4.701997, 0.027043, 2.209919], [3.3586, 2.21036, 2.887949], [4.701997, 4.54412, 3.4578], [3.3586, 6.694467, 4.010562], [4.701997, 2.664277, 5.107683], [4.701997, 5.428828, 15.498694], [6.045394, 1.398637, 14.401573], [4.701997, 3.548984, 13.848811], [6.045394, 5.882744, 13.27896], [4.701997, 8.066061, 12.600929], [6.045394, 2.260843, 11.934835], [4.701997, 4.512834, 11.344663], [6.045394, 6.730802, 10.711452], [4.701997, 0.8948, 10.064519], [6.045394, 3.168114, 9.444737], [4.701997, 5.392493, 8.797804], [6.045394, 7.61046, 8.164593], [4.701997, 1.80207, 7.574421], [6.045394, 4.057234, 6.908327], [4.701997, 6.240551, 6.230296], [6.045394, 0.51393, 5.660445], [0.671807, 7.579174, 16.051456], [2.015203, 1.852554, 16.621307], [0.671807, 4.03587, 17.299337], [2.015203, 6.291034, 17.965432], [0.671807, 0.482644, 18.555604], [2.015203, 2.700612, 19.188815], [0.671807, 4.92499, 19.835748], [2.015203, 7.198304, 20.455529], [6.045394, 1.362302, 0.320441], [7.388791, 3.58027, 0.953652], [6.045394, 5.832261, 1.543824], [7.388791, 0.027043, 2.209919], [6.045394, 2.21036, 2.887949], [7.388791, 4.54412, 3.4578], [6.045394, 6.694467, 4.010562], [7.388791, 2.664277, 5.107683], [7.388791, 5.428828, 15.498694], [0.671807, 1.398637, 14.401573], [7.388791, 3.548984, 13.848811], [0.671807, 5.882744, 13.27896], [7.388791, 8.066061, 12.600929], [0.671807, 2.260843, 11.934835], [7.388791, 4.512834, 11.344663], [0.671807, 6.730802, 10.711452], [7.388791, 0.8948, 10.064519], [0.671807, 3.168114, 9.444737], [7.388791, 5.392493, 8.797804], [0.671807, 7.61046, 8.164593], [7.388791, 1.80207, 7.574421], [0.671807, 4.057234, 6.908327], [7.388791, 6.240551, 6.230296], [0.671807, 0.51393, 5.660445]]}, "relaxed_by_dft_angstrom": {"symbols": ["Rh", "Rh", "Rh", "Rh", "Rh", "Rh", "Rh", "Rh", "Rh", "Rh", "Rh", "Rh", "Rh", "Rh", "Rh", "Rh", "Rh", "Rh", "Rh", "Rh", "Rh", "Rh", "Rh", "Rh", "Rh", "Rh", "Rh", "Rh", "Rh", "Rh", "Rh", "Rh", "Rh", "Rh", "Rh", "Rh", "Rh", "Rh", "Rh", "Rh", "Rh", "Rh", "Rh", "Rh", "Rh", "Rh", "Rh", "Rh", "Rh", "Rh", "Rh", "Rh", "Rh", "Rh", "Rh", "Rh", "Rh", "Rh", "Rh", "Rh", "Rh", "Rh", "Rh", "Rh", "Rh", "Rh", "Rh", "Rh", "Rh", "Rh", "Rh", "Rh", "Rh", "Rh", "Rh", "Rh", "Rh", "Rh", "Rh", "Rh", "Rh", "Rh", "Rh", "Rh", "Rh", "Rh", "Rh", "Rh", "Rh", "Rh", "Rh", "Rh", "Rh", "Rh", "Rh", "Rh"], "cell": [[8.060381, 0.0, 0.0], [0.0, 8.060381, 0.0], [0.0, 0.0, 20.782022]], "positions": [[3.3586, 7.581341, 16.048625], [4.701997, 1.863163, 16.630248], [3.3586, 4.046292, 17.308897], [4.701997, 6.29341, 17.966564], [3.3586, 0.483321, 18.555436], [4.701997, 2.701338, 19.191984], [3.3586, 4.923671, 19.841101], [4.701997, 7.199623, 20.450177], [0.671807, 1.361575, 0.317271], [2.015203, 3.579593, 0.95382], [0.671807, 5.829884, 1.542692], [2.015203, 0.016621, 2.200359], [0.671807, 2.199751, 2.879008], [2.015203, 4.541954, 3.460631], [0.671807, 6.699629, 4.013869], [2.015203, 2.669439, 5.104376], [2.015203, 5.423666, 15.495387], [3.3586, 1.393475, 14.40488], [2.015203, 3.551151, 13.851642], [3.3586, 5.893353, 13.270019], [2.015203, 8.076483, 12.59137], [3.3586, 2.26322, 11.933703], [2.015203, 4.513511, 11.344831], [3.3586, 6.731529, 10.708282], [2.015203, 0.893481, 10.059166], [3.3586, 3.169433, 9.45009], [2.015203, 5.391766, 8.800973], [3.3586, 7.609784, 8.164425], [2.015203, 1.799694, 7.575553], [3.3586, 4.046812, 6.917886], [2.015203, 6.229941, 6.239237], [3.3586, 0.511763, 5.657614], [6.045394, 7.581341, 16.048625], [7.388791, 1.863163, 16.630248], [6.045394, 4.046292, 17.308897], [7.388791, 6.29341, 17.966564], [6.045394, 0.483321, 18.555436], [7.388791, 2.701338, 19.191984], [6.045394, 4.923671, 19.841101], [7.388791, 7.199623, 20.450177], [3.3586, 1.361575, 0.317271], [4.701997, 3.579593, 0.95382], [3.3586, 5.829884, 1.542692], [4.701997, 0.016621, 2.200359], [3.3586, 2.199751, 2.879008], [4.701997, 4.541954, 3.460631], [3.3586, 6.699629, 4.013869], [4.701997, 2.669439, 5.104376], [4.701997, 5.423666, 15.495387], [6.045394, 1.393475, 14.40488], [4.701997, 3.551151, 13.851642], [6.045394, 5.893353, 13.270019], [4.701997, 8.076483, 12.59137], [6.045394, 2.26322, 11.933703], [4.701997, 4.513511, 11.344831], [6.045394, 6.731529, 10.708282], [4.701997, 0.893481, 10.059166], [6.045394, 3.169433, 9.45009], [4.701997, 5.391766, 8.800973], [6.045394, 7.609784, 8.164425], [4.701997, 1.799694, 7.575553], [6.045394, 4.046812, 6.917886], [4.701997, 6.229941, 6.239237], [6.045394, 0.511763, 5.657614], [0.671807, 7.581341, 16.048625], [2.015203, 1.863163, 16.630248], [0.671807, 4.046292, 17.308897], [2.015203, 6.29341, 17.966564], [0.671807, 0.483321, 18.555436], [2.015203, 2.701338, 19.191984], [0.671807, 4.923671, 19.841101], [2.015203, 7.199623, 20.450177], [6.045394, 1.361575, 0.317271], [7.388791, 3.579593, 0.95382], [6.045394, 5.829884, 1.542692], [7.388791, 0.016621, 2.200359], [6.045394, 2.199751, 2.879008], [7.388791, 4.541954, 3.460631], [6.045394, 6.699629, 4.013869], [7.388791, 2.669439, 5.104376], [7.388791, 5.423666, 15.495387], [0.671807, 1.393475, 14.40488], [7.388791, 3.551151, 13.851642], [0.671807, 5.893353, 13.270019], [7.388791, 8.076483, 12.59137], [0.671807, 2.26322, 11.933703], [7.388791, 4.513511, 11.344831], [0.671807, 6.731529, 10.708282], [7.388791, 0.893481, 10.059166], [0.671807, 3.169433, 9.45009], [7.388791, 5.391766, 8.800973], [0.671807, 7.609784, 8.164425], [7.388791, 1.799694, 7.575553], [0.671807, 4.046812, 6.917886], [7.388791, 6.229941, 6.239237], [0.671807, 0.511763, 5.657614]]}}, {"cell": "Σ9(221) tilt boundary with one Bi", "site": "in place of one Rh, 0.2 Å from site 2, with like sites only 2.69 Å apart, 11 neighbours at 2.57–3.08 Å and the next at 3.59", "energy_from_the_grain_eV": -0.588, "k_mesh": [4, 4, 2], "energy_eV": -621851.8735144094, "stress_GPa": [[-1.0746, -0.0, -0.0], [-0.0, -2.3194, 0.2338], [-0.0, 0.2338, -2.7566]], "total_site_moment_bohr_magnetons": 0.0, "start_made_by": "relaxation in the learned potential PET-OMat", "start_angstrom": {"symbols": ["Rh", "Rh", "Rh", "Rh", "Rh", "Rh", "Rh", "Rh", "Rh", "Rh", "Rh", "Rh", "Rh", "Rh", "Rh", "Rh", "Rh", "Rh", "Rh", "Rh", "Rh", "Rh", "Rh", "Rh", "Rh", "Rh", "Rh", "Rh", "Rh", "Rh", "Rh", "Rh", "Rh", "Rh", "Rh", "Rh", "Rh", "Rh", "Rh", "Rh", "Rh", "Rh", "Rh", "Rh", "Rh", "Rh", "Rh", "Rh", "Rh", "Rh", "Rh", "Rh", "Rh", "Rh", "Rh", "Rh", "Rh", "Rh", "Rh", "Rh", "Rh", "Rh", "Rh", "Rh", "Bi", "Rh", "Rh", "Rh", "Rh", "Rh", "Rh", "Rh", "Rh", "Rh", "Rh", "Rh", "Rh", "Rh", "Rh", "Rh", "Rh", "Rh", "Rh", "Rh", "Rh", "Rh", "Rh", "Rh", "Rh", "Rh", "Rh", "Rh", "Rh", "Rh", "Rh", "Rh"], "cell": [[8.060381, 0.0, 0.0], [0.0, 8.060381, 0.0], [0.0, 0.0, 20.782022]], "positions": [[3.399439, 7.561868, 16.052262], [4.702941, 1.826004, 16.665957], [3.374594, 4.026061, 17.379198], [4.702941, 6.256148, 17.999984], [3.358571, 0.457831, 18.578836], [4.702941, 2.661876, 19.238131], [3.364875, 4.89792, 19.893597], [4.702941, 7.183236, 20.474274], [0.672751, 1.354076, 0.363543], [2.015671, 3.566702, 0.989141], [0.672751, 5.819255, 1.56329], [2.017684, 0.00216, 2.224139], [0.672751, 2.182858, 2.898251], [2.01581, 4.541477, 3.478041], [0.672751, 6.691798, 4.028149], [2.015927, 2.681196, 5.111941], [2.07108, 5.243724, 15.51564], [3.356245, 1.446353, 14.413367], [2.037788, 3.601674, 13.718505], [3.363293, 5.946449, 13.296628], [2.015818, 8.118858, 12.588939], [3.367504, 2.280217, 11.901627], [2.023717, 4.555039, 11.298361], [3.356848, 6.771238, 10.706102], [2.016486, 0.917102, 10.039432], [3.363288, 3.197098, 9.433576], [2.017889, 5.422766, 8.787696], [3.359885, 7.633447, 8.153634], [2.016705, 1.82098, 7.567598], [3.360656, 4.070317, 6.912665], [2.016198, 6.252299, 6.241987], [3.360012, 0.526606, 5.647547], [6.006444, 7.561868, 16.052262], [7.358995, 1.885959, 16.669987], [6.031288, 4.026061, 17.379198], [7.376225, 6.259487, 18.024602], [6.047311, 0.457831, 18.578836], [7.388666, 2.676686, 19.236368], [6.041007, 4.89792, 19.893597], [7.392942, 7.191272, 20.477208], [3.35653, 1.342658, 0.351122], [4.702941, 3.568326, 0.97617], [3.358849, 5.822037, 1.569393], [4.702941, 0.004868, 2.222417], [3.361982, 2.182477, 2.904895], [4.702941, 4.537068, 3.474006], [3.361193, 6.690647, 4.030727], [4.702941, 2.681933, 5.114201], [4.702941, 5.369731, 15.528518], [6.049637, 1.446353, 14.413367], [4.702941, 3.587406, 13.804083], [6.04259, 5.946449, 13.296628], [4.702941, 8.114, 12.593406], [6.038379, 2.280217, 11.901627], [4.702941, 4.556266, 11.332987], [6.049035, 6.771238, 10.706102], [4.702941, 0.914, 10.042502], [6.042594, 3.197098, 9.433576], [4.702941, 5.423194, 8.799741], [6.045997, 7.633447, 8.153634], [4.702941, 1.81937, 7.568825], [6.045226, 4.070317, 6.912665], [4.702941, 6.251315, 6.247954], [6.045871, 0.526606, 5.647547], [0.672751, 7.497882, 15.797924], [2.046887, 1.885959, 16.669987], [0.672751, 4.034754, 17.364133], [2.029658, 6.259487, 18.024602], [0.672751, 0.469529, 18.575784], [2.017216, 2.676686, 19.236368], [0.672751, 4.907092, 19.87056], [2.01294, 7.191272, 20.477208], [6.049353, 1.342658, 0.351122], [7.390211, 3.566702, 0.989141], [6.047034, 5.822037, 1.569393], [7.388198, 0.00216, 2.224139], [6.043901, 2.182477, 2.904895], [7.390073, 4.541477, 3.478041], [6.04469, 6.690647, 4.030727], [7.389955, 2.681196, 5.111941], [7.334802, 5.243724, 15.51564], [0.672751, 1.568441, 14.386807], [7.368095, 3.601674, 13.718505], [0.672751, 5.887263, 13.231734], [7.390064, 8.118858, 12.588939], [0.672751, 2.291752, 11.878487], [7.382166, 4.555039, 11.298361], [0.672751, 6.770895, 10.697782], [7.389396, 0.917102, 10.039432], [0.672751, 3.199168, 9.422694], [7.387994, 5.422766, 8.787696], [0.672751, 7.63422, 8.153351], [7.389177, 1.82098, 7.567598], [0.672751, 4.071446, 6.907228], [7.389685, 6.252299, 6.241987], [0.672751, 0.526646, 5.646706]]}, "relaxed_by_dft_angstrom": {"symbols": ["Rh", "Rh", "Rh", "Rh", "Rh", "Rh", "Rh", "Rh", "Rh", "Rh", "Rh", "Rh", "Rh", "Rh", "Rh", "Rh", "Rh", "Rh", "Rh", "Rh", "Rh", "Rh", "Rh", "Rh", "Rh", "Rh", "Rh", "Rh", "Rh", "Rh", "Rh", "Rh", "Rh", "Rh", "Rh", "Rh", "Rh", "Rh", "Rh", "Rh", "Rh", "Rh", "Rh", "Rh", "Rh", "Rh", "Rh", "Rh", "Rh", "Rh", "Rh", "Rh", "Rh", "Rh", "Rh", "Rh", "Rh", "Rh", "Rh", "Rh", "Rh", "Rh", "Rh", "Rh", "Bi", "Rh", "Rh", "Rh", "Rh", "Rh", "Rh", "Rh", "Rh", "Rh", "Rh", "Rh", "Rh", "Rh", "Rh", "Rh", "Rh", "Rh", "Rh", "Rh", "Rh", "Rh", "Rh", "Rh", "Rh", "Rh", "Rh", "Rh", "Rh", "Rh", "Rh", "Rh"], "cell": [[8.060381, 0.0, 0.0], [0.0, 8.060381, 0.0], [0.0, 0.0, 20.782022]], "positions": [[3.40913, 7.578307, 16.071912], [4.702941, 1.84852, 16.648811], [3.373497, 4.031262, 17.370936], [4.702941, 6.260887, 18.001722], [3.355254, 0.464881, 18.578845], [4.702941, 2.666716, 19.233294], [3.366919, 4.900102, 19.890113], [4.702941, 7.188225, 20.474242], [0.672751, 1.36054, 0.360593], [2.015711, 3.568953, 0.989959], [0.672751, 5.821845, 1.561507], [2.018176, 0.006825, 2.22404], [0.672751, 2.183711, 2.899097], [2.015398, 4.544406, 3.477709], [0.672751, 6.693307, 4.026866], [2.017688, 2.68151, 5.110546], [2.076611, 5.26792, 15.512558], [3.364921, 1.4333, 14.400289], [2.038942, 3.589813, 13.746492], [3.360856, 5.932854, 13.281812], [2.017186, 8.10641, 12.58546], [3.366077, 2.281035, 11.901725], [2.023447, 4.543572, 11.303228], [3.358299, 6.764098, 10.700411], [2.01617, 0.916506, 10.040208], [3.363615, 3.193118, 9.432995], [2.016634, 5.419131, 8.789403], [3.36042, 7.630967, 8.151841], [2.016718, 1.819444, 7.565872], [3.359097, 4.071193, 6.913073], [2.015349, 6.252635, 6.240697], [3.361073, 0.526609, 5.647832], [5.996752, 7.578307, 16.071912], [7.359731, 1.894984, 16.654332], [6.032385, 4.031262, 17.370936], [7.376009, 6.257051, 18.031739], [6.050628, 0.464881, 18.578845], [7.386508, 2.684343, 19.231949], [6.038964, 4.900102, 19.890113], [7.393628, 7.19241, 20.4797], [3.355998, 1.346838, 0.347869], [4.702941, 3.566915, 0.981995], [3.36071, 5.823884, 1.568874], [4.702941, 0.00872, 2.22056], [3.36218, 2.183863, 2.907298], [4.702941, 4.538099, 3.478284], [3.360695, 6.693373, 4.028896], [4.702941, 2.683608, 5.117065], [4.702941, 5.387503, 15.520982], [6.040962, 1.4333, 14.400289], [4.702941, 3.577557, 13.819783], [6.045027, 5.932854, 13.281812], [4.702941, 8.104464, 12.588187], [6.039806, 2.281035, 11.901725], [4.702941, 4.546969, 11.332963], [6.047583, 6.764098, 10.700411], [4.702941, 0.911035, 10.044315], [6.042267, 3.193118, 9.432995], [4.702941, 5.418944, 8.796208], [6.045463, 7.630967, 8.151841], [4.702941, 1.818445, 7.568853], [6.046786, 4.071193, 6.913073], [4.702941, 6.249603, 6.243132], [6.044809, 0.526609, 5.647832], [0.672751, 7.501333, 15.857722], [2.046151, 1.894984, 16.654332], [0.672751, 4.032715, 17.349139], [2.029873, 6.257051, 18.031739], [0.672751, 0.48202, 18.580578], [2.019375, 2.684343, 19.231949], [0.672751, 4.906867, 19.873589], [2.012254, 7.19241, 20.4797], [6.049884, 1.346838, 0.347869], [7.390172, 3.568953, 0.989959], [6.045172, 5.823884, 1.568874], [7.387707, 0.006825, 2.22404], [6.043702, 2.183863, 2.907298], [7.390484, 4.544406, 3.477709], [6.045187, 6.693373, 4.028896], [7.388195, 2.68151, 5.110546], [7.329272, 5.26792, 15.512558], [0.672751, 1.531327, 14.370918], [7.366941, 3.589813, 13.746492], [0.672751, 5.874952, 13.237224], [7.388697, 8.10641, 12.58546], [0.672751, 2.287422, 11.881536], [7.382435, 4.543572, 11.303228], [0.672751, 6.763117, 10.701424], [7.389712, 0.916506, 10.040208], [0.672751, 3.193982, 9.422737], [7.389249, 5.419131, 8.789403], [0.672751, 7.631306, 8.156085], [7.389164, 1.819444, 7.565872], [0.672751, 4.072633, 6.905292], [7.390533, 6.252635, 6.240697], [0.672751, 0.526548, 5.647171]]}}, {"cell": "Σ9(221) tilt boundary with one Bi", "site": "in place of one Rh, 0.1 Å from site 3, with like sites only 2.69 Å apart, 12 neighbours at 2.70–3.21 Å and the next at 3.56", "energy_from_the_grain_eV": -0.467, "k_mesh": [4, 4, 2], "energy_eV": -621851.7487758491, "stress_GPa": [[-1.3392, -0.0, -0.0], [-0.0, -2.0251, -0.3671], [-0.0, -0.3671, -2.8361]], "total_site_moment_bohr_magnetons": 0.0, "start_made_by": "relaxation in the learned potential PET-OMat", "start_angstrom": {"symbols": ["Rh", "Bi", "Rh", "Rh", "Rh", "Rh", "Rh", "Rh", "Rh", "Rh", "Rh", "Rh", "Rh", "Rh", "Rh", "Rh", "Rh", "Rh", "Rh", "Rh", "Rh", "Rh", "Rh", "Rh", "Rh", "Rh", "Rh", "Rh", "Rh", "Rh", "Rh", "Rh", "Rh", "Rh", "Rh", "Rh", "Rh", "Rh", "Rh", "Rh", "Rh", "Rh", "Rh", "Rh", "Rh", "Rh", "Rh", "Rh", "Rh", "Rh", "Rh", "Rh", "Rh", "Rh", "Rh", "Rh", "Rh", "Rh", "Rh", "Rh", "Rh", "Rh", "Rh", "Rh", "Rh", "Rh", "Rh", "Rh", "Rh", "Rh", "Rh", "Rh", "Rh", "Rh", "Rh", "Rh", "Rh", "Rh", "Rh", "Rh", "Rh", "Rh", "Rh", "Rh", "Rh", "Rh", "Rh", "Rh", "Rh", "Rh", "Rh", "Rh", "Rh", "Rh", "Rh", "Rh"], "cell": [[8.060381, 0.0, 0.0], [0.0, 8.060381, 0.0], [0.0, 0.0, 20.782022]], "positions": [[3.348712, 7.510991, 16.013137], [4.702941, 1.995273, 16.578303], [3.304933, 4.142036, 17.402943], [4.702941, 6.326395, 17.986206], [3.346956, 0.495813, 18.588469], [4.702941, 2.752069, 19.301542], [3.35871, 4.971311, 19.889182], [4.702941, 7.23149, 20.473488], [0.672751, 1.387716, 0.343759], [2.016636, 3.608361, 0.977624], [0.672751, 5.856068, 1.562176], [2.015473, 0.040678, 2.2298], [0.672751, 2.225922, 2.884994], [2.015369, 4.56071, 3.490861], [0.672751, 6.714037, 4.025452], [2.014005, 2.65687, 5.105088], [2.001739, 5.389159, 15.498348], [3.323632, 1.334442, 14.339629], [2.014947, 3.533982, 13.838516], [3.360491, 5.884584, 13.277344], [2.005145, 8.045583, 12.547916], [3.360175, 2.251366, 11.900596], [2.017908, 4.503544, 11.336934], [3.360649, 6.714561, 10.686753], [2.013856, 0.880578, 10.039729], [3.357522, 3.161027, 9.434458], [2.015298, 5.377666, 8.788784], [3.35916, 7.597339, 8.156191], [2.01545, 1.793028, 7.572548], [3.359977, 4.036209, 6.907613], [2.01575, 6.215261, 6.234645], [3.358905, 0.508947, 5.670246], [6.05717, 7.510991, 16.013137], [7.434069, 1.874957, 16.629214], [6.100949, 4.142036, 17.402943], [7.403699, 6.347809, 17.992255], [6.058927, 0.495813, 18.588469], [7.389739, 2.722609, 19.225141], [6.047173, 4.971311, 19.889182], [7.39858, 7.219563, 20.494576], [3.356929, 1.384766, 0.347331], [4.702941, 3.616583, 1.007012], [3.359771, 5.857912, 1.578191], [4.702941, 0.039961, 2.221539], [3.357411, 2.223004, 2.890654], [4.702941, 4.560097, 3.492273], [3.359737, 6.718922, 4.028804], [4.702941, 2.656196, 5.106704], [4.702941, 5.355583, 15.504558], [6.082251, 1.334442, 14.339629], [4.702941, 3.546917, 13.777145], [6.045391, 5.884584, 13.277344], [4.702941, 8.059804, 12.562078], [6.045708, 2.251366, 11.900596], [4.702941, 4.508887, 11.313324], [6.045233, 6.714561, 10.686753], [4.702941, 0.878849, 10.042821], [6.04836, 3.161027, 9.434458], [4.702941, 5.379625, 8.787198], [6.046722, 7.597339, 8.156191], [4.702941, 1.791637, 7.572533], [6.045906, 4.036209, 6.907613], [4.702941, 6.216782, 6.234399], [6.046977, 0.508947, 5.670246], [0.672751, 7.584739, 16.051599], [1.971813, 1.874957, 16.629214], [0.672751, 4.066222, 17.34073], [2.002183, 6.347809, 17.992255], [0.672751, 0.504729, 18.581299], [2.016143, 2.722609, 19.225141], [0.672751, 4.94935, 19.863935], [2.007302, 7.219563, 20.494576], [6.048953, 1.384766, 0.347331], [7.389246, 3.608361, 0.977624], [6.046111, 5.857912, 1.578191], [7.390409, 0.040678, 2.2298], [6.048471, 2.223004, 2.890654], [7.390514, 4.56071, 3.490861], [6.046146, 6.718922, 4.028804], [7.391878, 2.65687, 5.105088], [7.404143, 5.389159, 15.498348], [0.672751, 1.367746, 14.380259], [7.390935, 3.533982, 13.838516], [0.672751, 5.878457, 13.258489], [7.400738, 8.045583, 12.547916], [0.672751, 2.250558, 11.915754], [7.387975, 4.503544, 11.336934], [0.672751, 6.714816, 10.68692], [7.392026, 0.880578, 10.039729], [0.672751, 3.161477, 9.44282], [7.390585, 5.377666, 8.788784], [0.672751, 7.594805, 8.152483], [7.390432, 1.793028, 7.572548], [0.672751, 4.036615, 6.91276], [7.390132, 6.215261, 6.234645], [0.672751, 0.50647, 5.667537]]}, "relaxed_by_dft_angstrom": {"symbols": ["Rh", "Bi", "Rh", "Rh", "Rh", "Rh", "Rh", "Rh", "Rh", "Rh", "Rh", "Rh", "Rh", "Rh", "Rh", "Rh", "Rh", "Rh", "Rh", "Rh", "Rh", "Rh", "Rh", "Rh", "Rh", "Rh", "Rh", "Rh", "Rh", "Rh", "Rh", "Rh", "Rh", "Rh", "Rh", "Rh", "Rh", "Rh", "Rh", "Rh", "Rh", "Rh", "Rh", "Rh", "Rh", "Rh", "Rh", "Rh", "Rh", "Rh", "Rh", "Rh", "Rh", "Rh", "Rh", "Rh", "Rh", "Rh", "Rh", "Rh", "Rh", "Rh", "Rh", "Rh", "Rh", "Rh", "Rh", "Rh", "Rh", "Rh", "Rh", "Rh", "Rh", "Rh", "Rh", "Rh", "Rh", "Rh", "Rh", "Rh", "Rh", "Rh", "Rh", "Rh", "Rh", "Rh", "Rh", "Rh", "Rh", "Rh", "Rh", "Rh", "Rh", "Rh", "Rh", "Rh"], "cell": [[8.060381, 0.0, 0.0], [0.0, 8.060381, 0.0], [0.0, 0.0, 20.782022]], "positions": [[3.345682, 7.516567, 16.023568], [4.702941, 1.983683, 16.576832], [3.30626, 4.139628, 17.392078], [4.702941, 6.332875, 17.987805], [3.343602, 0.499244, 18.589256], [4.702941, 2.756539, 19.300839], [3.361468, 4.971036, 19.886605], [4.702941, 7.228361, 20.476828], [0.672751, 1.393223, 0.344474], [2.016863, 3.611213, 0.980426], [0.672751, 5.854927, 1.565894], [2.014383, 0.044953, 2.23171], [0.672751, 2.229033, 2.887893], [2.018038, 4.561047, 3.490334], [0.672751, 6.709897, 4.025824], [2.01393, 2.658758, 5.106095], [2.003135, 5.398549, 15.49186], [3.325369, 1.336183, 14.341476], [2.008682, 3.52844, 13.842512], [3.364087, 5.874214, 13.268105], [2.003316, 8.039688, 12.553761], [3.357371, 2.24879, 11.907677], [2.016329, 4.496013, 11.333177], [3.359486, 6.711904, 10.687873], [2.014399, 0.877496, 10.041165], [3.358201, 3.157603, 9.433326], [2.015672, 5.375928, 8.788138], [3.359361, 7.597748, 8.15705], [2.014776, 1.791244, 7.57197], [3.361233, 4.037957, 6.905174], [2.016591, 6.217004, 6.234613], [3.358682, 0.511429, 5.668244], [6.060201, 7.516567, 16.023568], [7.430117, 1.886109, 16.622943], [6.099622, 4.139628, 17.392078], [7.405454, 6.34514, 17.992865], [6.06228, 0.499244, 18.589256], [7.388295, 2.725403, 19.222955], [6.044414, 4.971036, 19.886605], [7.39644, 7.218558, 20.494907], [3.357555, 1.386153, 0.349233], [4.702941, 3.616681, 1.013062], [3.357109, 5.86015, 1.578475], [4.702941, 0.042187, 2.219873], [3.356713, 2.224964, 2.8912], [4.702941, 4.56186, 3.493516], [3.360644, 6.720737, 4.02782], [4.702941, 2.656341, 5.105433], [4.702941, 5.373527, 15.502727], [6.080514, 1.336183, 14.341476], [4.702941, 3.552412, 13.772754], [6.041795, 5.874214, 13.268105], [4.702941, 8.053091, 12.567515], [6.048511, 2.24879, 11.907677], [4.702941, 4.504284, 11.308772], [6.046397, 6.711904, 10.687873], [4.702941, 0.879644, 10.047884], [6.047682, 3.157603, 9.433326], [4.702941, 5.378091, 8.787632], [6.046521, 7.597748, 8.15705], [4.702941, 1.789527, 7.573389], [6.04465, 4.037957, 6.905174], [4.702941, 6.217745, 6.232062], [6.0472, 0.511429, 5.668244], [0.672751, 7.585839, 16.065507], [1.975765, 1.886109, 16.622943], [0.672751, 4.070983, 17.336491], [2.000429, 6.34514, 17.992865], [0.672751, 0.504791, 18.587773], [2.017587, 2.725403, 19.222955], [0.672751, 4.947152, 19.862479], [2.009442, 7.218558, 20.494907], [6.048327, 1.386153, 0.349233], [7.38902, 3.611213, 0.980426], [6.048773, 5.86015, 1.578475], [7.391499, 0.044953, 2.23171], [6.049169, 2.224964, 2.8912], [7.387844, 4.561047, 3.490334], [6.045239, 6.720737, 4.02782], [7.391953, 2.658758, 5.106095], [7.402747, 5.398549, 15.49186], [0.672751, 1.359734, 14.379336], [7.397201, 3.52844, 13.842512], [0.672751, 5.86618, 13.250164], [7.402566, 8.039688, 12.553761], [0.672751, 2.245891, 11.913827], [7.389553, 4.496013, 11.333177], [0.672751, 6.711918, 10.690064], [7.391483, 0.877496, 10.041165], [0.672751, 3.158296, 9.439492], [7.390211, 5.375928, 8.788138], [0.672751, 7.593851, 8.152642], [7.391106, 1.791244, 7.57197], [0.672751, 4.038153, 6.912789], [7.389291, 6.217004, 6.234613], [0.672751, 0.506633, 5.664377]]}}, {"cell": "Σ9(221) tilt boundary with one Bi", "site": "in place of one Rh, 0.2 Å from site 4, with like sites only 2.69 Å apart, 11 neighbours at 2.68–2.88 Å and the next at 3.63", "energy_from_the_grain_eV": -0.346, "k_mesh": [4, 4, 2], "energy_eV": -621851.645139181, "stress_GPa": [[-1.5846, -0.0, -0.0], [-0.0, -2.5707, -0.0943], [-0.0, -0.0943, -2.4381]], "total_site_moment_bohr_magnetons": 0.0, "start_made_by": "relaxation in the learned potential PET-OMat", "start_angstrom": {"symbols": ["Rh", "Rh", "Rh", "Rh", "Rh", "Rh", "Rh", "Rh", "Rh", "Rh", "Rh", "Rh", "Rh", "Rh", "Rh", "Rh", "Rh", "Rh", "Rh", "Rh", "Rh", "Rh", "Rh", "Rh", "Rh", "Rh", "Rh", "Rh", "Rh", "Rh", "Rh", "Rh", "Rh", "Rh", "Rh", "Rh", "Rh", "Rh", "Rh", "Rh", "Rh", "Rh", "Rh", "Rh", "Rh", "Rh", "Rh", "Rh", "Rh", "Rh", "Rh", "Rh", "Rh", "Rh", "Rh", "Rh", "Rh", "Rh", "Rh", "Rh", "Rh", "Rh", "Rh", "Rh", "Rh", "Rh", "Bi", "Rh", "Rh", "Rh", "Rh", "Rh", "Rh", "Rh", "Rh", "Rh", "Rh", "Rh", "Rh", "Rh", "Rh", "Rh", "Rh", "Rh", "Rh", "Rh", "Rh", "Rh", "Rh", "Rh", "Rh", "Rh", "Rh", "Rh", "Rh", "Rh"], "cell": [[8.060381, 0.0, 0.0], [0.0, 8.060381, 0.0], [0.0, 0.0, 20.782022]], "positions": [[3.386717, 7.615499, 16.091752], [4.702941, 1.897832, 16.626071], [3.406006, 4.079908, 17.313588], [4.702941, 6.306681, 17.996074], [3.375849, 0.505208, 18.602561], [4.702941, 2.71232, 19.204856], [3.35584, 4.940142, 19.860852], [4.702941, 7.201188, 20.483415], [0.672751, 1.375342, 0.346686], [2.015844, 3.596152, 0.978689], [0.672751, 5.84719, 1.585947], [2.016185, 0.030756, 2.231053], [0.672751, 2.215415, 2.892888], [2.018138, 4.549248, 3.492732], [0.672751, 6.703323, 4.026177], [2.01567, 2.659178, 5.112684], [2.048319, 5.547973, 15.402457], [3.363095, 1.38656, 14.398307], [2.017841, 3.551208, 13.830027], [3.372103, 5.862505, 13.20376], [2.016692, 8.070118, 12.587518], [3.360193, 2.253677, 11.928213], [2.014857, 4.495329, 11.317662], [3.359294, 6.726326, 10.695111], [2.016109, 0.886191, 10.055556], [3.360298, 3.156493, 9.439606], [2.016375, 5.383528, 8.793021], [3.359751, 7.60174, 8.160702], [2.01611, 1.787795, 7.57428], [3.359123, 4.038657, 6.9171], [2.016115, 6.221857, 6.24105], [3.360059, 0.5082, 5.660095], [6.019166, 7.615499, 16.091752], [7.346452, 1.774847, 16.661882], [5.999876, 4.079908, 17.313588], [7.367662, 6.349475, 17.996427], [6.030033, 0.505208, 18.602561], [7.367197, 2.707785, 19.254856], [6.050042, 4.940142, 19.860852], [7.389239, 7.214109, 20.484278], [3.365857, 1.371976, 0.356352], [4.702941, 3.595047, 0.973364], [3.356895, 5.836058, 1.567981], [4.702941, 0.030716, 2.21204], [3.359956, 2.212413, 2.89779], [4.702941, 4.548922, 3.483739], [3.363282, 6.703647, 4.025792], [4.702941, 2.66163, 5.112025], [4.702941, 5.477175, 15.474416], [6.042788, 1.38656, 14.398307], [4.702941, 3.553289, 13.859917], [6.03378, 5.862505, 13.20376], [4.702941, 8.069168, 12.583018], [6.045689, 2.253677, 11.928213], [4.702941, 4.492527, 11.322519], [6.046588, 6.726326, 10.695111], [4.702941, 0.887067, 10.05508], [6.045585, 3.156493, 9.439606], [4.702941, 5.383286, 8.793261], [6.046131, 7.60174, 8.160702], [4.702941, 1.788449, 7.574251], [6.046759, 4.038657, 6.9171], [4.702941, 6.220908, 6.241145], [6.045823, 0.5082, 5.660095], [0.672751, 7.609227, 16.097753], [2.059431, 1.774847, 16.661882], [0.672751, 4.022471, 17.142395], [2.03822, 6.349475, 17.996427], [0.672751, 0.503261, 18.600786], [2.038685, 2.707785, 19.254856], [0.672751, 4.951839, 19.886416], [2.016643, 7.214109, 20.484278], [6.040026, 1.371976, 0.356352], [7.390039, 3.596152, 0.978689], [6.048987, 5.836058, 1.567981], [7.389698, 0.030756, 2.231053], [6.045926, 2.212413, 2.89779], [7.387744, 4.549248, 3.492732], [6.0426, 6.703647, 4.025792], [7.390212, 2.659178, 5.112684], [7.357564, 5.547973, 15.402457], [0.672751, 1.385646, 14.406293], [7.388041, 3.551208, 13.830027], [0.672751, 5.87172, 13.20718], [7.38919, 8.070118, 12.587518], [0.672751, 2.252803, 11.931136], [7.391025, 4.495329, 11.317662], [0.672751, 6.725993, 10.693549], [7.389774, 0.886191, 10.055556], [0.672751, 3.155651, 9.440009], [7.389508, 5.383528, 8.793021], [0.672751, 7.602232, 8.161243], [7.389772, 1.787795, 7.57428], [0.672751, 4.03837, 6.917152], [7.389767, 6.221857, 6.24105], [0.672751, 0.50724, 5.660844]]}, "relaxed_by_dft_angstrom": {"symbols": ["Rh", "Rh", "Rh", "Rh", "Rh", "Rh", "Rh", "Rh", "Rh", "Rh", "Rh", "Rh", "Rh", "Rh", "Rh", "Rh", "Rh", "Rh", "Rh", "Rh", "Rh", "Rh", "Rh", "Rh", "Rh", "Rh", "Rh", "Rh", "Rh", "Rh", "Rh", "Rh", "Rh", "Rh", "Rh", "Rh", "Rh", "Rh", "Rh", "Rh", "Rh", "Rh", "Rh", "Rh", "Rh", "Rh", "Rh", "Rh", "Rh", "Rh", "Rh", "Rh", "Rh", "Rh", "Rh", "Rh", "Rh", "Rh", "Rh", "Rh", "Rh", "Rh", "Rh", "Rh", "Rh", "Rh", "Bi", "Rh", "Rh", "Rh", "Rh", "Rh", "Rh", "Rh", "Rh", "Rh", "Rh", "Rh", "Rh", "Rh", "Rh", "Rh", "Rh", "Rh", "Rh", "Rh", "Rh", "Rh", "Rh", "Rh", "Rh", "Rh", "Rh", "Rh", "Rh", "Rh"], "cell": [[8.060381, 0.0, 0.0], [0.0, 8.060381, 0.0], [0.0, 0.0, 20.782022]], "positions": [[3.389005, 7.617699, 16.085359], [4.702941, 1.884258, 16.631108], [3.411718, 4.075744, 17.317288], [4.702941, 6.310316, 17.992646], [3.377333, 0.501291, 18.605776], [4.702941, 2.705343, 19.20937], [3.355701, 4.941801, 19.856743], [4.702941, 7.197241, 20.489065], [0.672751, 1.372197, 0.351822], [2.014463, 3.595722, 0.976463], [0.672751, 5.845695, 1.591302], [2.015451, 0.030625, 2.234175], [0.672751, 2.221435, 2.890811], [2.018117, 4.547653, 3.49057], [0.672751, 6.703077, 4.026735], [2.015867, 2.659196, 5.113228], [2.049161, 5.533942, 15.413924], [3.363665, 1.396718, 14.395792], [2.018643, 3.555687, 13.819253], [3.366533, 5.867142, 13.214559], [2.017757, 8.073041, 12.590963], [3.361873, 2.252881, 11.921754], [2.01452, 4.498591, 11.316242], [3.358304, 6.728775, 10.699831], [2.016509, 0.887012, 10.054129], [3.360584, 3.158014, 9.437567], [2.017065, 5.384523, 8.793965], [3.358944, 7.601316, 8.159629], [2.015611, 1.787848, 7.57318], [3.358597, 4.040175, 6.917634], [2.016711, 6.220838, 6.238938], [3.359978, 0.509205, 5.658987], [6.016877, 7.617699, 16.085359], [7.352751, 1.771222, 16.659152], [5.994165, 4.075744, 17.317288], [7.366176, 6.3564, 17.994539], [6.02855, 0.501291, 18.605776], [7.366916, 2.706508, 19.252375], [6.050181, 4.941801, 19.856743], [7.391526, 7.212111, 20.485082], [3.367376, 1.367659, 0.359665], [4.702941, 3.596523, 0.971885], [3.356589, 5.834595, 1.569488], [4.702941, 0.03149, 2.21908], [3.35842, 2.215763, 2.897389], [4.702941, 4.546283, 3.482781], [3.365392, 6.701633, 4.026298], [4.702941, 2.664114, 5.113835], [4.702941, 5.466128, 15.474637], [6.042217, 1.396718, 14.395792], [4.702941, 3.550949, 13.848134], [6.039349, 5.867142, 13.214559], [4.702941, 8.068111, 12.58721], [6.04401, 2.252881, 11.921754], [4.702941, 4.499896, 11.324548], [6.047578, 6.728775, 10.699831], [4.702941, 0.884952, 10.052516], [6.045299, 3.158014, 9.437567], [4.702941, 5.384141, 8.794937], [6.046939, 7.601316, 8.159629], [4.702941, 1.788462, 7.573795], [6.047286, 4.040175, 6.917634], [4.702941, 6.221316, 6.241937], [6.045904, 0.509205, 5.658987], [0.672751, 7.606311, 16.076916], [2.053132, 1.771222, 16.659152], [0.672751, 4.017383, 17.155122], [2.039707, 6.3564, 17.994539], [0.672751, 0.506079, 18.599854], [2.038966, 2.706508, 19.252375], [0.672751, 4.953924, 19.879398], [2.014356, 7.212111, 20.485082], [6.038507, 1.367659, 0.359665], [7.391419, 3.595722, 0.976463], [6.049293, 5.834595, 1.569488], [7.390432, 0.030625, 2.234175], [6.047463, 2.215763, 2.897389], [7.387765, 4.547653, 3.49057], [6.04049, 6.701633, 4.026298], [7.390015, 2.659196, 5.113228], [7.356721, 5.533942, 15.413924], [0.672751, 1.393905, 14.398907], [7.387239, 3.555687, 13.819253], [0.672751, 5.875447, 13.220645], [7.388125, 8.073041, 12.590963], [0.672751, 2.252286, 11.925251], [7.391362, 4.498591, 11.316242], [0.672751, 6.72864, 10.696976], [7.389374, 0.887012, 10.054129], [0.672751, 3.156917, 9.437319], [7.388817, 5.384523, 8.793965], [0.672751, 7.601244, 8.163619], [7.390271, 1.787848, 7.57318], [0.672751, 4.04029, 6.915276], [7.389171, 6.220838, 6.238938], [0.672751, 0.506031, 5.661802]]}}, {"cell": "clean Σ5(100) twist boundary", "k_mesh": [4, 4, 2], "energy_eV": -641516.1895458375, "stress_GPa": [[0.8023, 0.0, -0.0], [0.0, 0.8023, -0.0], [-0.0, -0.0, -0.1472]], "total_site_moment_bohr_magnetons": 0.0, "start_made_by": "relaxation in the learned potential PET-OMat", "start_angstrom": {"symbols": ["Rh", "Rh", "Rh", "Rh", "Rh", "Rh", "Rh", "Rh", "Rh", "Rh", "Rh", "Rh", "Rh", "Rh", "Rh", "Rh", "Rh", "Rh", "Rh", "Rh", "Rh", "Rh", "Rh", "Rh", "Rh", "Rh", "Rh", "Rh", "Rh", "Rh", "Rh", "Rh", "Rh", "Rh", "Rh", "Rh", "Rh", "Rh", "Rh", "Rh", "Rh", "Rh", "Rh", "Rh", "Rh", "Rh", "Rh", "Rh", "Rh", "Rh", "Rh", "Rh", "Rh", "Rh", "Rh", "Rh", "Rh", "Rh", "Rh", "Rh", "Rh", "Rh", "Rh", "Rh", "Rh", "Rh", "Rh", "Rh", "Rh", "Rh", "Rh", "Rh", "Rh", "Rh", "Rh", "Rh", "Rh", "Rh", "Rh", "Rh", "Rh", "Rh", "Rh", "Rh", "Rh", "Rh", "Rh", "Rh", "Rh", "Rh", "Rh", "Rh", "Rh", "Rh", "Rh", "Rh", "Rh", "Rh", "Rh", "Rh"], "cell": [[8.060381, -2.686794, 0.0], [2.686794, 8.060381, 0.0], [0.0, 0.0, 19.503282]], "positions": [[8.083359, 2.701958, 15.791338], [2.668111, 2.695696, 15.791338], [2.692072, 5.36479, 15.791338], [8.062528, -2.67476, 15.519738], [8.059397, 0.032864, 15.791338], [9.422802, 4.045449, 17.599945], [4.035563, 4.025347, 17.599945], [6.715907, 1.372307, 17.599945], [1.328668, 1.352205, 17.599945], [1.345544, 4.042224, 17.627482], [0.002148, 0.012033, 0.010569], [8.048191, 0.004111, 0.010569], [8.054606, 2.713164, 0.010569], [2.696864, 2.68449, 0.010569], [2.703279, 5.393543, 0.010569], [1.328668, 1.352205, 1.924476], [1.345544, 4.042224, 1.896938], [9.422802, 4.045449, 1.924476], [4.035563, 4.025347, 1.924476], [6.715907, 1.372307, 1.924476], [2.668111, 2.695696, 3.733082], [2.692072, 5.36479, 3.733082], [5.375735, 2.698827, 4.004682], [8.059397, 0.032864, 3.733082], [8.083359, 2.701958, 3.733082], [2.972624, 6.206444, 13.484723], [7.778846, -0.80879, 13.484723], [7.241705, 2.98251, 13.484723], [9.405925, 1.35543, 13.756323], [3.509765, 2.415144, 13.484723], [7.537876, 1.098317, 11.676117], [1.602657, 2.174174, 11.676117], [9.148812, 3.22348, 11.676117], [3.213594, 4.299337, 11.676117], [5.375735, 2.698827, 11.64858], [9.405925, 1.35543, 9.76221], [3.480039, 2.423431, 9.76221], [2.964337, 6.176718, 9.76221], [7.787133, -0.779064, 9.76221], [7.271431, 2.974223, 9.76221], [3.213594, 4.299337, 7.848304], [8.062528, -2.67476, 7.875841], [7.537876, 1.098317, 7.848304], [1.602657, 2.174174, 7.848304], [9.148812, 3.22348, 7.848304], [7.778846, -0.80879, 6.039697], [7.241705, 2.98251, 6.039697], [9.405925, 1.35543, 5.768097], [3.509765, 2.415144, 6.039697], [2.972624, 6.206444, 6.039697], [2.709772, 0.015165, 15.791338], [8.041698, 5.382489, 15.791338], [5.378866, -0.008797, 15.791338], [5.375735, 2.698827, 15.519738], [5.372603, 5.406451, 15.791338], [4.049214, 1.358655, 17.599945], [6.722357, -1.34824, 17.599945], [4.029113, 6.745894, 17.599945], [6.702255, 4.038999, 17.599945], [4.032338, -1.331364, 17.627482], [5.375735, 2.698827, 0.010569], [5.361397, 5.377698, 0.010569], [2.681018, 0.026371, 0.010569], [8.070451, 5.371283, 0.010569], [5.390072, 0.019956, 0.010569], [6.702255, 4.038999, 1.924476], [4.032338, -1.331364, 1.896938], [4.049214, 1.358655, 1.924476], [6.722357, -1.34824, 1.924476], [4.029113, 6.745894, 1.924476], [8.041698, 5.382489, 3.733082], [5.378866, -0.008797, 3.733082], [8.062528, -2.67476, 4.004682], [5.372603, 5.406451, 3.733082], [2.709772, 0.015165, 3.733082], [5.659418, 0.832857, 13.484723], [5.092052, 4.564797, 13.484723], [1.868117, 0.295716, 13.484723], [4.032338, -1.331364, 13.756323], [8.883352, 5.101938, 13.484723], [4.851082, 6.471904, 11.676117], [6.976245, 4.860968, 11.676117], [3.775225, 0.536686, 11.676117], [5.900388, -1.07425, 11.676117], [8.062528, -2.67476, 11.64858], [4.032338, -1.331364, 9.76221], [8.853626, 5.110225, 9.76221], [5.65113, 0.803131, 9.76221], [5.100339, 4.594523, 9.76221], [1.897844, 0.287429, 9.76221], [5.900388, -1.07425, 7.848304], [5.375735, 2.698827, 7.875841], [4.851082, 6.471904, 7.848304], [6.976245, 4.860968, 7.848304], [3.775225, 0.536686, 7.848304], [5.092052, 4.564797, 6.039697], [1.868117, 0.295716, 6.039697], [4.032338, -1.331364, 5.768097], [8.883352, 5.101938, 6.039697], [5.659418, 0.832857, 6.039697]]}, "relaxed_by_dft_angstrom": {"symbols": ["Rh", "Rh", "Rh", "Rh", "Rh", "Rh", "Rh", "Rh", "Rh", "Rh", "Rh", "Rh", "Rh", "Rh", "Rh", "Rh", "Rh", "Rh", "Rh", "Rh", "Rh", "Rh", "Rh", "Rh", "Rh", "Rh", "Rh", "Rh", "Rh", "Rh", "Rh", "Rh", "Rh", "Rh", "Rh", "Rh", "Rh", "Rh", "Rh", "Rh", "Rh", "Rh", "Rh", "Rh", "Rh", "Rh", "Rh", "Rh", "Rh", "Rh", "Rh", "Rh", "Rh", "Rh", "Rh", "Rh", "Rh", "Rh", "Rh", "Rh", "Rh", "Rh", "Rh", "Rh", "Rh", "Rh", "Rh", "Rh", "Rh", "Rh", "Rh", "Rh", "Rh", "Rh", "Rh", "Rh", "Rh", "Rh", "Rh", "Rh", "Rh", "Rh", "Rh", "Rh", "Rh", "Rh", "Rh", "Rh", "Rh", "Rh", "Rh", "Rh", "Rh", "Rh", "Rh", "Rh", "Rh", "Rh", "Rh", "Rh"], "cell": [[8.060381, -2.686794, 0.0], [2.686794, 8.060381, 0.0], [0.0, 0.0, 19.503282]], "positions": [[8.09272, 2.694908, 15.78222], [2.65875, 2.702746, 15.78222], [2.685023, 5.35543, 15.78222], [8.062528, -2.674761, 15.528626], [8.066447, 0.042224, 15.78222], [9.417969, 4.045945, 17.601695], [4.03606, 4.030181, 17.601695], [6.71541, 1.367473, 17.601695], [1.333501, 1.351709, 17.601695], [1.345544, 4.042224, 17.639641], [0.002147, 0.012033, 0.010569], [8.04953, 7.3e-05, 0.010569], [8.050569, 2.711825, 0.010569], [2.700901, 2.685829, 0.010569], [2.701939, 5.397581, 0.010569], [1.333501, 1.351709, 1.922726], [1.345544, 4.042224, 1.884779], [9.417969, 4.045945, 1.922726], [4.03606, 4.030181, 1.922726], [6.71541, 1.367473, 1.922726], [2.65875, 2.702746, 3.7422], [2.685023, 5.35543, 3.7422], [5.375735, 2.698827, 3.995795], [8.066447, 0.042224, 3.7422], [8.09272, 2.694908, 3.7422], [2.9726, 6.218163, 13.493841], [7.778869, -0.820509, 13.493841], [7.229986, 2.982486, 13.493841], [9.405925, 1.35543, 13.747436], [3.521483, 2.415168, 13.493841], [7.535373, 1.094152, 11.674367], [1.606822, 2.171672, 11.674367], [9.144648, 3.225982, 11.674367], [3.216097, 4.303502, 11.674367], [5.375735, 2.698827, 11.63642], [9.405925, 1.35543, 9.76221], [3.477612, 2.426925, 9.76221], [2.960843, 6.174292, 9.76221], [7.790626, -0.776638, 9.76221], [7.273857, 2.970729, 9.76221], [3.216097, 4.303502, 7.850054], [8.062528, -2.674761, 7.888], [7.535373, 1.094152, 7.850054], [1.606822, 2.171672, 7.850054], [9.144648, 3.225982, 7.850054], [7.778869, -0.820509, 6.030579], [7.229986, 2.982486, 6.030579], [9.405925, 1.35543, 5.776985], [3.521483, 2.415168, 6.030579], [2.9726, 6.218163, 6.030579], [2.719132, 0.008115, 15.78222], [8.032337, 5.389539, 15.78222], [5.371816, -0.018158, 15.78222], [5.375735, 2.698827, 15.528626], [5.379654, 5.415812, 15.78222], [4.044381, 1.359152, 17.601695], [6.722853, -1.343407, 17.601695], [4.028616, 6.741061, 17.601695], [6.707088, 4.038502, 17.601695], [4.032338, -1.331364, 17.639641], [5.375735, 2.698827, 0.010569], [5.362737, 5.373661, 0.010569], [2.676981, 0.025032, 0.010569], [8.074489, 5.372622, 0.010569], [5.388733, 0.023993, 0.010569], [6.707088, 4.038502, 1.922726], [4.032338, -1.331364, 1.884779], [4.044381, 1.359152, 1.922726], [6.722853, -1.343407, 1.922726], [4.028616, 6.741061, 1.922726], [8.032337, 5.389539, 3.7422], [5.371816, -0.018158, 3.7422], [8.062528, -2.674761, 3.995795], [5.379654, 5.415812, 3.7422], [2.719132, 0.008115, 3.7422], [5.659394, 0.844576, 13.493841], [5.092076, 4.553078, 13.493841], [1.856399, 0.295693, 13.493841], [4.032338, -1.331364, 13.747436], [8.895071, 5.101961, 13.493841], [4.84858, 6.46774, 11.674367], [6.98041, 4.858465, 11.674367], [3.77106, 0.539189, 11.674367], [5.90289, -1.070086, 11.674367], [8.062528, -2.674761, 11.63642], [4.032338, -1.331364, 9.76221], [8.8512, 5.113719, 9.76221], [5.647637, 0.800705, 9.76221], [5.103833, 4.596949, 9.76221], [1.90027, 0.283935, 9.76221], [5.90289, -1.070086, 7.850054], [5.375735, 2.698827, 7.888], [4.84858, 6.46774, 7.850054], [6.98041, 4.858465, 7.850054], [3.77106, 0.539189, 7.850054], [5.092076, 4.553078, 6.030579], [1.856399, 0.295693, 6.030579], [4.032338, -1.331364, 5.776985], [8.895071, 5.101961, 6.030579], [5.659394, 0.844576, 6.030579]]}}, {"cell": "Σ5(100) twist boundary with one Bi", "site": "in place of one Rh, 0.0 Å from site 2, 12 neighbours at 2.82–2.87 Å and the next at 3.77", "energy_from_the_grain_eV": -0.941, "k_mesh": [4, 4, 2], "energy_eV": -647512.0353364345, "stress_GPa": [[-0.7229, 0.0, -0.0], [0.0, -0.7229, -0.0], [-0.0, -0.0, -1.9452]], "total_site_moment_bohr_magnetons": 0.0, "start_made_by": "relaxation in the learned potential PET-OMat", "start_angstrom": {"symbols": ["Rh", "Rh", "Rh", "Rh", "Rh", "Rh", "Rh", "Rh", "Rh", "Rh", "Rh", "Rh", "Rh", "Rh", "Rh", "Rh", "Rh", "Rh", "Rh", "Rh", "Rh", "Rh", "Rh", "Rh", "Rh", "Rh", "Rh", "Rh", "Rh", "Rh", "Rh", "Rh", "Rh", "Rh", "Rh", "Rh", "Rh", "Rh", "Rh", "Rh", "Rh", "Rh", "Rh", "Rh", "Rh", "Rh", "Rh", "Rh", "Rh", "Rh", "Rh", "Rh", "Rh", "Rh", "Rh", "Rh", "Rh", "Rh", "Rh", "Rh", "Rh", "Rh", "Rh", "Rh", "Rh", "Rh", "Rh", "Rh", "Rh", "Rh", "Rh", "Rh", "Rh", "Rh", "Rh", "Rh", "Rh", "Rh", "Rh", "Rh", "Rh", "Rh", "Rh", "Rh", "Rh", "Rh", "Rh", "Rh", "Rh", "Rh", "Rh", "Rh", "Rh", "Rh", "Rh", "Rh", "Rh", "Bi", "Rh", "Rh"], "cell": [[8.060381, -2.686794, 0.0], [2.686794, 8.060381, 0.0], [0.0, 0.0, 19.503282]], "positions": [[8.094507, 2.699617, 15.784074], [2.658397, 2.704976, 15.784074], [2.686979, 5.357828, 15.784074], [8.063245, -2.671292, 15.53502], [8.065924, 0.046763, 15.784074], [9.418702, 4.049926, 17.597034], [4.03729, 4.033634, 17.597034], [6.715615, 1.370957, 17.597034], [1.334203, 1.354665, 17.597034], [1.346261, 4.045693, 17.629539], [0.002864, 0.015502, -0.00418], [8.05631, 0.00181, -0.000715], [8.049555, 2.709231, -0.000715], [2.703349, 2.695361, -0.000715], [2.696594, 5.402781, -0.000715], [1.324731, 1.371528, 1.89631], [1.346261, 4.045693, 1.880259], [9.428173, 4.033063, 1.89631], [4.020427, 4.024163, 1.89631], [6.732478, 1.380429, 1.89631], [2.661134, 2.705957, 3.74101], [2.685998, 5.360566, 3.74101], [5.376452, 2.702296, 3.990704], [8.066906, 0.044026, 3.74101], [8.091769, 2.698636, 3.74101], [2.975978, 6.223034, 13.506038], [7.776925, -0.818443, 13.506038], [7.229301, 2.988616, 13.506038], [9.406642, 1.358899, 13.761825], [3.523602, 2.415975, 13.506038], [7.535611, 1.101887, 11.695471], [1.603273, 2.174662, 11.695471], [9.149631, 3.22993, 11.695471], [3.217293, 4.302704, 11.695471], [5.376452, 2.702296, 11.656646], [9.406642, 1.358899, 9.791791], [3.474974, 2.444254, 9.795689], [2.9477, 6.174405, 9.795689], [7.805203, -0.769814, 9.795689], [7.27793, 2.960338, 9.795689], [3.21318, 4.298343, 7.878921], [8.063245, -2.671292, 7.915611], [7.539725, 1.106249, 7.878921], [1.598911, 2.178776, 7.878921], [9.153992, 3.225816, 7.878921], [7.763696, -0.801723, 6.045703], [7.246021, 3.001845, 6.045703], [9.406642, 1.358899, 5.778504], [3.506882, 2.402747, 6.045703], [2.989206, 6.206315, 6.045703], [2.721538, 0.011007, 15.785574], [8.031365, 5.393584, 15.785574], [5.371957, -0.016378, 15.785574], [5.376452, 2.702296, 15.53502], [5.380948, 5.420969, 15.785574], [4.044979, 1.36278, 17.597836], [6.723729, -1.339819, 17.597836], [4.029174, 6.74441, 17.597836], [6.707924, 4.041812, 17.597836], [4.033055, -1.327895, 17.637773], [5.376452, 2.702296, -0.00418], [5.361336, 5.37692, 0.002125], [2.677488, 0.030619, 0.002125], [8.075416, 5.373973, 0.002125], [5.391568, 0.027672, 0.002125], [6.710551, 4.031426, 1.901742], [4.033055, -1.327895, 1.864786], [4.042352, 1.373165, 1.901742], [6.734114, -1.337192, 1.901742], [4.018789, 6.741783, 1.901742], [8.064371, 5.378421, 3.685646], [5.387121, 0.016628, 3.685646], [8.063245, -2.671292, 3.990704], [5.365784, 5.387963, 3.685646], [2.688532, 0.026171, 3.685646], [5.6613, 0.84843, 13.50682], [5.091605, 4.556161, 13.50682], [1.856731, 0.300351, 13.50682], [4.033055, -1.327895, 13.758254], [8.896174, 5.104241, 13.50682], [4.849157, 6.47219, 11.693288], [6.980146, 4.861793, 11.693288], [3.772759, 0.542798, 11.693288], [5.903747, -1.067599, 11.693288], [8.063245, -2.671292, 11.656646], [4.033055, -1.327895, 9.783824], [8.851212, 5.116235, 9.78911], [5.649307, 0.80347, 9.78911], [5.103598, 4.601122, 9.78911], [1.901691, 0.288356, 9.78911], [5.937712, -1.057675, 7.907957], [5.376452, 2.702296, 7.915611], [4.815192, 6.462266, 7.907957], [6.99007, 4.827828, 7.907957], [3.762835, 0.576763, 7.907957], [5.043429, 4.499865, 6.025999], [1.800434, 0.348526, 6.025999], [4.033055, -1.327895, 5.762167], [8.952471, 5.056065, 6.025999], [5.709476, 0.904727, 6.025999]]}, "relaxed_by_dft_angstrom": {"symbols": ["Rh", "Rh", "Rh", "Rh", "Rh", "Rh", "Rh", "Rh", "Rh", "Rh", "Rh", "Rh", "Rh", "Rh", "Rh", "Rh", "Rh", "Rh", "Rh", "Rh", "Rh", "Rh", "Rh", "Rh", "Rh", "Rh", "Rh", "Rh", "Rh", "Rh", "Rh", "Rh", "Rh", "Rh", "Rh", "Rh", "Rh", "Rh", "Rh", "Rh", "Rh", "Rh", "Rh", "Rh", "Rh", "Rh", "Rh", "Rh", "Rh", "Rh", "Rh", "Rh", "Rh", "Rh", "Rh", "Rh", "Rh", "Rh", "Rh", "Rh", "Rh", "Rh", "Rh", "Rh", "Rh", "Rh", "Rh", "Rh", "Rh", "Rh", "Rh", "Rh", "Rh", "Rh", "Rh", "Rh", "Rh", "Rh", "Rh", "Rh", "Rh", "Rh", "Rh", "Rh", "Rh", "Rh", "Rh", "Rh", "Rh", "Rh", "Rh", "Rh", "Rh", "Rh", "Rh", "Rh", "Rh", "Bi", "Rh", "Rh"], "cell": [[8.060381, -2.686794, 0.0], [2.686794, 8.060381, 0.0], [0.0, 0.0, 19.503282]], "positions": [[8.092408, 2.700267, 15.785216], [2.660496, 2.704324, 15.785216], [2.68763, 5.359927, 15.785216], [8.063245, -2.671292, 15.539547], [8.065274, 0.044664, 15.785216], [9.418721, 4.051007, 17.596704], [4.038369, 4.033614, 17.596704], [6.714534, 1.370978, 17.596704], [1.334183, 1.353585, 17.596704], [1.346261, 4.045693, 17.627508], [0.002864, 0.015502, 0.000282], [8.056685, 0.004345, 0.000729], [8.052089, 2.708856, 0.000729], [2.700815, 2.695735, 0.000729], [2.696219, 5.400247, 0.000729], [1.328037, 1.368257, 1.897971], [1.346261, 4.045693, 1.882991], [9.424867, 4.036334, 1.897971], [4.023697, 4.027468, 1.897971], [6.729207, 1.377124, 1.897971], [2.666593, 2.709164, 3.741321], [2.682791, 5.366025, 3.741321], [5.376452, 2.702296, 3.991549], [8.070113, 0.038567, 3.741321], [8.08631, 2.695428, 3.741321], [2.973728, 6.222123, 13.505397], [7.779175, -0.817532, 13.505397], [7.230212, 2.986366, 13.505397], [9.406642, 1.358899, 13.759435], [3.522692, 2.418226, 13.505397], [7.536286, 1.099663, 11.694757], [1.605497, 2.175337, 11.694757], [9.147407, 3.229255, 11.694757], [3.216618, 4.304929, 11.694757], [5.376452, 2.702296, 11.653541], [9.406642, 1.358899, 9.794228], [3.47773, 2.443953, 9.791641], [2.948001, 6.177161, 9.791641], [7.804903, -0.77257, 9.791641], [7.275174, 2.960639, 9.791641], [3.216397, 4.296841, 7.882743], [8.063245, -2.671292, 7.909438], [7.536507, 1.10775, 7.882743], [1.59741, 2.175557, 7.882743], [9.155494, 3.229034, 7.882743], [7.758003, -0.788098, 6.046582], [7.259645, 3.007538, 6.046582], [9.406642, 1.358899, 5.786308], [3.493258, 2.397053, 6.046582], [2.994901, 6.19269, 6.046582], [2.721161, 0.011558, 15.785395], [8.031743, 5.393033, 15.785395], [5.372508, -0.016001, 15.785395], [5.376452, 2.702296, 15.539547], [5.380396, 5.420592, 15.785395], [4.045406, 1.36273, 17.598839], [6.723679, -1.340246, 17.598839], [4.029225, 6.744838, 17.598839], [6.707498, 4.041862, 17.598839], [4.033055, -1.327895, 17.63694], [5.376452, 2.702296, 0.000282], [5.360746, 5.37714, 0.000627], [2.677709, 0.031208, 0.000627], [8.075195, 5.373383, 0.000627], [5.392158, 0.027452, 0.000627], [6.709511, 4.032685, 1.901832], [4.033055, -1.327895, 1.864341], [4.043393, 1.371907, 1.901832], [6.732857, -1.338233, 1.901832], [4.020047, 6.742824, 1.901832], [8.067486, 5.374912, 3.688897], [5.390629, 0.019742, 3.688897], [8.063245, -2.671292, 3.991549], [5.362274, 5.384849, 3.688897], [2.685418, 0.02968, 3.688897], [5.65978, 0.848163, 13.50625], [5.093124, 4.556428, 13.50625], [1.856997, 0.29883, 13.50625], [4.033055, -1.327895, 13.752538], [8.895907, 5.105761, 13.50625], [4.847891, 6.472776, 11.692566], [6.979559, 4.860529, 11.692566], [3.773345, 0.544063, 11.692566], [5.905013, -1.068185, 11.692566], [8.063245, -2.671292, 11.653541], [4.033055, -1.327895, 9.781154], [8.851081, 5.115857, 9.788448], [5.649684, 0.803337, 9.788448], [5.10322, 4.601254, 9.788448], [1.901823, 0.288734, 9.788448], [5.93369, -1.064591, 7.904301], [5.376452, 2.702296, 7.909438], [4.819214, 6.469182, 7.904301], [6.983153, 4.831851, 7.904301], [3.769751, 0.57274, 7.904301], [5.035093, 4.491059, 6.0243], [1.791628, 0.356862, 6.0243], [4.033055, -1.327895, 5.766628], [8.961276, 5.04773, 6.0243], [5.717811, 0.913532, 6.0243]]}}, {"cell": "Σ5(100) twist boundary with one Bi", "site": "in place of one Rh, 0.1 Å from site 1, with like sites only 2.46 Å apart, 10 neighbours at 2.55–2.86 Å and the next at 3.36", "energy_from_the_grain_eV": -0.81, "k_mesh": [4, 4, 2], "energy_eV": -647511.9024135938, "stress_GPa": [[-0.8052, 0.1005, 0.282], [0.1005, -0.7053, -0.0278], [0.282, -0.0278, -1.982]], "total_site_moment_bohr_magnetons": 0.0, "start_made_by": "relaxation in the learned potential PET-OMat", "start_angstrom": {"symbols": ["Rh", "Rh", "Rh", "Rh", "Rh", "Rh", "Rh", "Rh", "Rh", "Rh", "Rh", "Rh", "Rh", "Rh", "Rh", "Rh", "Rh", "Rh", "Rh", "Rh", "Rh", "Rh", "Rh", "Rh", "Rh", "Rh", "Rh", "Rh", "Rh", "Rh", "Rh", "Rh", "Rh", "Rh", "Rh", "Rh", "Rh", "Rh", "Rh", "Rh", "Rh", "Rh", "Rh", "Rh", "Rh", "Rh", "Rh", "Rh", "Rh", "Rh", "Rh", "Rh", "Rh", "Rh", "Rh", "Rh", "Rh", "Rh", "Rh", "Rh", "Rh", "Rh", "Rh", "Rh", "Rh", "Rh", "Rh", "Rh", "Rh", "Rh", "Rh", "Rh", "Rh", "Rh", "Bi", "Rh", "Rh", "Rh", "Rh", "Rh", "Rh", "Rh", "Rh", "Rh", "Rh", "Rh", "Rh", "Rh", "Rh", "Rh", "Rh", "Rh", "Rh", "Rh", "Rh", "Rh", "Rh", "Rh", "Rh", "Rh"], "cell": [[8.060381, -2.686794, 0.0], [2.686794, 8.060381, 0.0], [0.0, 0.0, 19.503282]], "positions": [[8.123256, 2.700489, 15.766999], [2.682978, 2.705252, 15.783424], [2.719846, 5.356978, 15.773197], [8.080069, -2.670794, 15.527445], [8.097772, 0.044059, 15.781323], [9.447077, 4.056881, 17.586597], [4.070293, 4.033784, 17.585908], [6.752383, 1.365454, 17.590874], [1.363829, 1.354321, 17.593082], [1.385134, 4.05146, 17.626985], [0.042393, 0.013815, -0.007194], [8.076898, 0.01728, -0.012816], [8.084481, 2.716311, -0.013299], [2.739284, 2.690977, -0.008419], [2.721346, 5.395447, -0.025122], [1.35542, 1.391931, 1.864704], [1.388533, 4.070152, 1.859986], [9.439443, 4.055154, 1.907607], [4.067879, 4.050895, 1.89351], [6.766143, 1.359523, 1.90821], [2.702664, 2.81332, 3.740541], [2.720092, 5.402765, 3.739764], [5.393262, 2.65358, 4.013093], [8.148364, 0.04862, 3.735516], [8.118152, 2.695302, 3.744342], [2.943587, 6.226577, 13.491517], [7.749581, -0.818199, 13.505283], [7.1999, 2.985664, 13.505153], [9.390497, 1.360381, 13.749321], [3.495606, 2.413312, 13.494239], [7.506589, 1.0972, 11.690319], [1.578281, 2.174082, 11.68784], [9.113127, 3.227201, 11.689326], [3.183294, 4.305826, 11.687934], [5.344514, 2.702096, 11.649228], [9.366988, 1.361363, 9.781762], [3.443711, 2.430409, 9.77926], [2.927382, 6.174405, 9.783278], [7.75684, -0.768448, 9.784403], [7.239136, 2.973579, 9.781294], [3.180817, 4.312054, 7.873897], [7.993691, -2.673576, 7.939551], [7.49868, 1.100922, 7.868711], [1.563343, 2.201849, 7.887865], [9.10852, 3.223916, 7.86917], [7.732123, -0.810076, 6.029933], [7.199161, 2.98148, 6.032987], [9.378438, 1.362718, 5.796958], [3.482764, 2.417266, 6.062356], [2.941822, 6.218542, 6.053774], [2.748914, 0.01484, 15.769655], [8.057197, 5.399019, 15.7845], [5.403341, -0.014389, 15.775415], [5.391214, 2.703715, 15.530094], [5.413481, 5.423779, 15.778592], [4.076334, 1.364434, 17.590212], [6.755332, -1.339694, 17.590409], [4.061656, 6.746098, 17.58957], [6.733108, 4.038664, 17.590109], [4.065743, -1.321187, 17.630256], [5.424659, 2.713601, -0.019311], [5.395591, 5.386108, -0.007187], [2.712946, 0.030411, 0.007443], [8.118946, 5.366292, -0.016827], [5.422882, 0.031716, -0.002183], [6.740073, 4.025235, 1.89671], [4.097862, -1.357259, 1.830842], [4.120907, 1.398601, 1.876009], [6.764688, -1.350112, 1.905396], [4.039188, 6.729934, 1.878217], [8.033335, 5.380366, 3.733786], [5.508389, -0.039336, 3.759289], [7.984177, -2.662068, 4.010158], [5.421369, 5.323993, 3.733848], [2.781511, 0.030499, 3.845034], [5.6306, 0.849403, 13.493133], [5.057154, 4.55615, 13.507122], [1.829438, 0.298231, 13.501692], [4.014355, -1.326537, 13.747842], [8.869404, 5.102589, 13.496187], [4.818418, 6.470693, 11.685947], [6.948589, 4.859308, 11.692368], [3.742551, 0.539667, 11.683798], [5.870831, -1.068308, 11.689196], [8.031409, -2.668698, 11.646725], [3.998334, -1.332714, 9.78294], [8.813473, 5.113774, 9.787985], [5.618275, 0.805232, 9.779982], [5.071907, 4.595263, 9.78757], [1.866143, 0.287292, 9.778074], [5.871325, -1.066737, 7.875325], [5.341353, 2.704292, 7.909426], [4.812787, 6.44692, 7.888275], [6.951319, 4.844755, 7.878129], [3.74427, 0.540909, 7.883231], [5.056332, 4.547614, 6.049645], [1.772161, 0.305417, 6.160902], [4.040955, -1.378083, 5.86662], [8.865565, 5.094238, 6.051459], [5.616814, 0.856659, 6.063613]]}, "relaxed_by_dft_angstrom": {"symbols": ["Rh", "Rh", "Rh", "Rh", "Rh", "Rh", "Rh", "Rh", "Rh", "Rh", "Rh", "Rh", "Rh", "Rh", "Rh", "Rh", "Rh", "Rh", "Rh", "Rh", "Rh", "Rh", "Rh", "Rh", "Rh", "Rh", "Rh", "Rh", "Rh", "Rh", "Rh", "Rh", "Rh", "Rh", "Rh", "Rh", "Rh", "Rh", "Rh", "Rh", "Rh", "Rh", "Rh", "Rh", "Rh", "Rh", "Rh", "Rh", "Rh", "Rh", "Rh", "Rh", "Rh", "Rh", "Rh", "Rh", "Rh", "Rh", "Rh", "Rh", "Rh", "Rh", "Rh", "Rh", "Rh", "Rh", "Rh", "Rh", "Rh", "Rh", "Rh", "Rh", "Rh", "Rh", "Bi", "Rh", "Rh", "Rh", "Rh", "Rh", "Rh", "Rh", "Rh", "Rh", "Rh", "Rh", "Rh", "Rh", "Rh", "Rh", "Rh", "Rh", "Rh", "Rh", "Rh", "Rh", "Rh", "Rh", "Rh", "Rh"], "cell": [[8.060381, -2.686794, 0.0], [2.686794, 8.060381, 0.0], [0.0, 0.0, 19.503282]], "positions": [[8.125154, 2.702042, 15.765783], [2.688448, 2.705261, 15.786041], [2.725348, 5.353736, 15.770321], [8.084174, -2.668456, 15.534759], [8.100384, 0.042564, 15.783964], [9.452985, 4.053213, 17.583246], [4.072829, 4.032019, 17.58784], [6.7523, 1.369211, 17.590422], [1.364989, 1.353502, 17.593344], [1.385059, 4.048947, 17.627189], [0.044229, 0.010854, -0.006813], [8.077496, 0.017917, -0.009074], [8.086777, 2.716067, -0.012294], [2.738935, 2.689469, -0.008445], [2.723228, 5.391813, -0.024834], [1.356753, 1.388303, 1.863297], [1.392191, 4.068741, 1.863236], [9.445807, 4.054071, 1.909103], [4.068247, 4.04637, 1.892642], [6.766058, 1.359878, 1.913418], [2.71033, 2.810796, 3.74188], [2.724194, 5.404524, 3.745334], [5.397415, 2.651261, 4.006346], [8.153329, 0.04719, 3.735553], [8.123503, 2.695309, 3.74723], [2.937378, 6.227818, 13.491643], [7.745004, -0.814911, 13.507865], [7.198797, 2.983862, 13.504417], [9.384865, 1.358945, 13.742901], [3.489942, 2.413778, 13.493747], [7.503895, 1.097378, 11.690214], [1.574374, 2.173434, 11.687902], [9.111402, 3.229664, 11.687525], [3.18094, 4.306238, 11.68612], [5.340124, 2.703559, 11.65008], [9.362272, 1.36283, 9.781111], [3.438632, 2.429767, 9.781202], [2.92533, 6.176789, 9.782784], [7.752877, -0.768124, 9.779442], [7.236301, 2.97492, 9.780434], [3.179134, 4.31429, 7.879269], [7.995166, -2.670148, 7.926065], [7.497816, 1.103905, 7.868922], [1.557593, 2.200306, 7.884284], [9.104746, 3.226443, 7.869384], [7.718915, -0.802341, 6.027103], [7.198562, 2.984523, 6.032341], [9.378263, 1.359755, 5.799618], [3.475124, 2.424628, 6.074827], [2.9383, 6.214689, 6.056578], [2.750345, 0.015737, 15.769187], [8.06403, 5.401085, 15.786524], [5.410166, -0.012694, 15.777728], [5.394788, 2.705225, 15.532796], [5.420526, 5.420383, 15.780402], [4.078815, 1.364215, 17.590327], [6.757049, -1.338828, 17.59574], [4.064603, 6.744105, 17.589277], [6.738553, 4.039807, 17.591678], [4.068485, -1.320501, 17.629026], [5.42553, 2.712476, -0.012212], [5.400323, 5.383004, -0.009176], [2.715218, 0.028181, 0.003432], [8.12341, 5.365007, -0.015345], [5.424916, 0.032133, 0.001293], [6.74266, 4.02532, 1.895687], [4.098953, -1.359683, 1.832774], [4.123409, 1.393076, 1.880194], [6.766729, -1.351935, 1.900519], [4.04077, 6.72916, 1.878631], [8.03189, 5.374518, 3.735349], [5.526298, -0.047602, 3.771036], [7.988857, -2.665645, 4.007452], [5.422168, 5.313166, 3.732592], [2.778171, 0.030549, 3.825676], [5.624303, 0.849337, 13.492591], [5.052074, 4.559022, 13.50949], [1.827605, 0.297314, 13.503304], [4.011359, -1.326674, 13.743268], [8.865443, 5.102054, 13.495715], [4.814206, 6.471195, 11.685373], [6.943907, 4.861393, 11.693362], [3.738384, 0.539816, 11.683485], [5.868796, -1.067186, 11.688782], [8.028399, -2.665939, 11.64792], [3.995752, -1.331075, 9.781984], [8.809645, 5.114838, 9.788008], [5.616753, 0.805772, 9.780496], [5.070491, 4.594859, 9.787213], [1.861207, 0.286449, 9.775349], [5.864973, -1.068649, 7.873902], [5.338868, 2.707612, 7.911681], [4.812346, 6.45317, 7.885429], [6.945314, 4.850635, 7.874449], [3.743027, 0.543341, 7.885246], [5.052702, 4.548182, 6.049427], [1.783248, 0.305768, 6.157121], [4.04045, -1.375668, 5.851598], [8.869478, 5.096951, 6.051787], [5.610682, 0.86471, 6.066009]]}}], "run_times": ["r²SCAN equation of state in the DFT code (1 atoms): 7 s on 16 vCPUs (AMD EPYC).", "vibrations with the learned potential PET-OMat (108 atoms): 112 s on 16 vCPUs (AMD EPYC).", "search for sites, and vibrations, with the learned potential PET-OMat, 4 runs (88 to 108 atoms): 115 to 209 s each on 16 vCPUs (AMD EPYC, Intel Xeon).", "r²SCAN relaxation, 13 runs (88 to 108 atoms): 40 to 512 s each on 16 vCPUs (AMD EPYC, Intel Xeon).", "search for the boundary's structure with the learned potential PET-OMat, 3 runs (88 to 100 atoms): 59 to 96 s each on 16 vCPUs (AMD EPYC)."]}